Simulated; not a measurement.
{"material": "I in Ti at 500 K", "family": "solutes at the grain boundaries of liners, plugs and other chip metals", "design": {"metal": "Ti", "solute": "I", "kelvin": 500}, "subject": "A solute's segregation to high-angle grain boundaries of a metal", "method": "The DFT code: r²SCAN with PAW at 420 eV and Gaussian smearing of 0.2 eV, extrapolated to none, with spin where the host is Co, and a starting spin on solutes that may keep one. One solute lies in a crystal of 96 to 128 atoms, or at one of three high-angle boundaries in a periodic bicrystal of 80 to 112. The learned potential PET-OMat (or PET-MAD, for Ti, and for O and F in Co, Mo and W) picks up to four sites at each, and DFT relaxes them. The boundaries' widths, the harmonic vibrations and the thermal expansion come from such a potential. White and Coghlan's isotherm combines the sites. Each energy is corrected, from DFT's stress, for the strain that the cell would release if the grain could swell or the boundary widen. The boundary's stiffness is the potential's.", "check_against_measurements": {"summary": "No usable free energy of one solute was found measured in any of these metals, so the checks are on others. On fourteen pairs in Cu, Ni, Al, Pt and Nb, the change between two solutes was 0.28 eV off, against 0.46 for predicting no change, and on ten in Fe it was 0.55 against 0.35, mostly since P and S were 1.1 and 0.7 eV too strong, with nearly every large change in the right direction. The measured values were about 0.6 of ours, so the error grows with the strength. Four pairs in hcp metals were checked, which is too few for a verdict. Ca and Y in Mg (−0.37 and −0.25 eV) were near the −0.32 and −0.27 that we derived from single boundaries' profiles (Mouhib 2024, whose own value from the peak is about −0.16, and Robson 2016). Co and Cr in Zr were too strong by 1.2 and 0.5 eV, against tracer diffusion's −0.07 and 0 (Corvalán Moya 2007), and the cause is unchecked. In an as-grown Ru film, which needn't be at equilibrium, one impurity that segregates in our calculation wasn't enriched at the boundaries (Wang and co-workers). Nothing checks the deepest site or the added volume, and the clean boundaries' energies, which the reports print, failed a check against hot metals, by threefold in W and Mo.", "properties": {"free energy of segregation to the boundaries": {"bar": "unchecked", "least_change_taken_as_resolved": "0.7 eV"}}, "failed": {"a clean boundary's energy": "an error in a change of 0.60 in the logarithm, against a bar of 0.30 and 0.50 for predicting no change"}}, "limits": "Three ordered boundaries stand for a polycrystal's. The sites fill independently, so solutes neither attract nor repel one another, beyond their own images 5 to 10 Å away. Whether the solute would dissolve or precipitate isn't tested. A site is set aside if the boundary rebuilds around it and stays so without the solute. In the small cell one grain can slide about 1 Å towards a solute. Such sites are kept, and their number is rough. A solute with no preference comes out near −0.05 eV, since the sites that are counted can make several monolayers. The boundaries in Ti, hcp Co and Au include twins or other boundaries of low energy, since some that are more general rebuild in the potential. r²SCAN in the DFT code gives hcp Co a fault of −75 mJ/m², against a measured 27 (Korner 1983), and magnetises Pd, which is held nonmagnetic here. The causes are unchecked. A solute with spin starts from one state in each cell, and no lower one is sought. In test cells of non-magnetic metals, of which only Cu's had a grain boundary, other starts lowered none by more than 0.13 eV, except Co in Au (0.7 eV). At the twist boundaries of Ti and hcp Co, the k-mesh lacks some of the cell's symmetry along its long axis, which the DFT code may warn of. The effect wasn't measured.", "values": [{"property": "volume that one dissolved atom adds", "value": 3.885, "unit": "Å³"}, {"property": "free energy of segregation to the boundaries", "value": -0.471, "unit": "eV"}, {"property": "segregation energy at the deepest site that was calculated", "value": -0.555, "unit": "eV"}], "free_energy_of_segregation_eV_by_kelvin": {"400": -0.482, "500": -0.471, "600": -0.465, "700": -0.462, "800": -0.462, "900": -0.466}, "report": "Ti is hcp here, with a = 2.935 Å, c = 4.637 Å and a bulk modulus of 118 GPa.\nIn the grain, I (in place of one Ti, 12 neighbours at 2.93–2.97 Å and the next at 4.16) changes the volume by +3.88 Å³, or +22% of one Ti atom's. The learned potential PET-MAD relaxed that cell, and r²SCAN relaxed it further.\nThe energy to move one I from the grain to each site, without vibrations, so that a negative one attracts it. The learned potential PET-MAD picked and first relaxed these sites, and r²SCAN in the DFT code relaxed them further wherever its forces asked for that. A site's number names a place in that clean boundary, and is the same for every solute in this metal. Its count can take in other sites that are nearly alike.\n  Σ13(31-40) tilt, clean 0.84 J/m² at 0 K:\n    -0.17 eV, counted as 2.0 sites/nm² (in place of one Ti, 0.1 Å from site 17, 12 neighbours at 2.75–3.35 Å and the next at 4.10)\n    -0.14 eV, counted as 2.0 sites/nm² (in place of one Ti, 0.1 Å from site 10, 12 neighbours at 2.73–3.26 Å and the next at 4.05)\n    -0.05 eV, counted as 2.0 sites/nm² (in place of one Ti, 0.1 Å from site 16, 12 neighbours at 2.75–3.08 Å and the next at 4.06)\n    +0.13 eV, counted as 2.0 sites/nm² (interstitial, 10 neighbours at 2.67–3.03 Å and the next at 3.78)\n  (10-11) twin, clean 0.12 J/m² at 0 K:\n    -0.29 eV, counted as 6.4 sites/nm² (in place of one Ti, 0.1 Å from site 2, with like sites only 2.94 Å apart, 11 neighbours at 2.79–3.00 Å and the next at 4.03)\n    -0.11 eV, counted as 6.4 sites/nm² (in place of one Ti, 0.0 Å from site 8, with like sites only 2.88 Å apart, 12 neighbours at 2.85–3.11 Å and the next at 4.12)\n    -0.02 eV, counted as 25.8 sites/nm² (in place of one Ti, 0.0 Å from site 8, with like sites only 2.86 Å apart, 12 neighbours at 2.88–2.97 Å and the next at 4.14)\n  Σ7(0001) twist, clean 0.39 J/m² at 0 K:\n    -0.55 eV, counted as 23.0 sites/nm² (in place of one Ti, 0.2 Å from site 3, with like sites only 2.95 Å apart, 12 neighbours at 2.81–3.04 Å and the next at 4.06)\n    -0.37 eV, counted as 3.8 sites/nm² (in place of one Ti, 0.2 Å from site 1, with like sites only 2.60 Å apart, 10 neighbours at 2.62–3.07 Å and the next at 3.96)\n    -0.11 eV, counted as 34.5 sites/nm² (in place of one Ti, 0.0 Å from site 7, with like sites only 2.84 Å apart, 12 neighbours at 2.92–3.00 Å and the next at 4.17)\nTo the three boundaries together, at 500 K and a quarter of a monolayer, the free energy of segregation is -0.47 eV. It would be -0.52 without the vibrations and thermal expansion, which are the learned potential's, on the structures that it relaxed.\nThe isotherm gives every solute a lone atom's energy, even on neighbouring sites. If only every second one could fill where like sites are marked as close, and no site but those listed, the free energy would be -0.44 eV.", "cells": [{"cell": "clean grain", "k_mesh": [5, 5, 4], "energy_eV": -240419.26746947475, "stress_GPa": [[-0.0823, -0.0, 0.0], [-0.0, -0.0823, 0.0], [0.0, 0.0, -0.0944]], "total_site_moment_bohr_magnetons": 0.0, "start_made_by": "the ideal lattice", "start_angstrom": {"symbols": ["Ti", "Ti", "Ti", "Ti", "Ti", "Ti", "Ti", "Ti", "Ti", "Ti", "Ti", "Ti", "Ti", "Ti", "Ti", "Ti", "Ti", "Ti", "Ti", "Ti", "Ti", "Ti", "Ti", "Ti", "Ti", "Ti", "Ti", "Ti", "Ti", "Ti", "Ti", "Ti", "Ti", "Ti", "Ti", "Ti", "Ti", "Ti", "Ti", "Ti", "Ti", "Ti", "Ti", "Ti", "Ti", "Ti", "Ti", "Ti", "Ti", "Ti", "Ti", "Ti", "Ti", "Ti", "Ti", "Ti", "Ti", "Ti", "Ti", "Ti", "Ti", "Ti", "Ti", "Ti", "Ti", "Ti", "Ti", "Ti", "Ti", "Ti", "Ti", "Ti", "Ti", "Ti", "Ti", "Ti", "Ti", "Ti", "Ti", "Ti", "Ti", "Ti", "Ti", "Ti", "Ti", "Ti", "Ti", "Ti", "Ti", "Ti", "Ti", "Ti", "Ti", "Ti", "Ti", "Ti"], "cell": [[11.7404, 0.0, 0.0], [-5.8702, 10.167485, 0.0], [0.0, 0.0, 13.9107]], "positions": [[0.0, 0.0, 0.0], [0.0, 1.694581, 2.31845], [0.0, 0.0, 4.6369], [0.0, 1.694581, 6.95535], [0.0, 0.0, 9.2738], [0.0, 1.694581, 11.59225], [-1.46755, 2.541871, 0.0], [-1.46755, 4.236452, 2.31845], [-1.46755, 2.541871, 4.6369], [-1.46755, 4.236452, 6.95535], [-1.46755, 2.541871, 9.2738], [-1.46755, 4.236452, 11.59225], [-2.9351, 5.083742, 0.0], [-2.9351, 6.778323, 2.31845], [-2.9351, 5.083742, 4.6369], [-2.9351, 6.778323, 6.95535], [-2.9351, 5.083742, 9.2738], [-2.9351, 6.778323, 11.59225], [-4.40265, 7.625613, 0.0], [-4.40265, 9.320194, 2.31845], [-4.40265, 7.625613, 4.6369], [-4.40265, 9.320194, 6.95535], [-4.40265, 7.625613, 9.2738], [-4.40265, 9.320194, 11.59225], [2.9351, 0.0, 0.0], [2.9351, 1.694581, 2.31845], [2.9351, 0.0, 4.6369], [2.9351, 1.694581, 6.95535], [2.9351, 0.0, 9.2738], [2.9351, 1.694581, 11.59225], [1.46755, 2.541871, 0.0], [1.46755, 4.236452, 2.31845], [1.46755, 2.541871, 4.6369], [1.46755, 4.236452, 6.95535], [1.46755, 2.541871, 9.2738], [1.46755, 4.236452, 11.59225], [0.0, 5.083742, 0.0], [0.0, 6.778323, 2.31845], [0.0, 5.083742, 4.6369], [0.0, 6.778323, 6.95535], [0.0, 5.083742, 9.2738], [0.0, 6.778323, 11.59225], [-1.46755, 7.625613, 0.0], [-1.46755, 9.320194, 2.31845], [-1.46755, 7.625613, 4.6369], [-1.46755, 9.320194, 6.95535], [-1.46755, 7.625613, 9.2738], [-1.46755, 9.320194, 11.59225], [5.8702, 0.0, 0.0], [5.8702, 1.694581, 2.31845], [5.8702, 0.0, 4.6369], [5.8702, 1.694581, 6.95535], [5.8702, 0.0, 9.2738], [5.8702, 1.694581, 11.59225], [4.40265, 2.541871, 0.0], [4.40265, 4.236452, 2.31845], [4.40265, 2.541871, 4.6369], [4.40265, 4.236452, 6.95535], [4.40265, 2.541871, 9.2738], [4.40265, 4.236452, 11.59225], [2.9351, 5.083742, 0.0], [2.9351, 6.778323, 2.31845], [2.9351, 5.083742, 4.6369], [2.9351, 6.778323, 6.95535], [2.9351, 5.083742, 9.2738], [2.9351, 6.778323, 11.59225], [1.46755, 7.625613, 0.0], [1.46755, 9.320194, 2.31845], [1.46755, 7.625613, 4.6369], [1.46755, 9.320194, 6.95535], [1.46755, 7.625613, 9.2738], [1.46755, 9.320194, 11.59225], [8.8053, 0.0, 0.0], [8.8053, 1.694581, 2.31845], [8.8053, 0.0, 4.6369], [8.8053, 1.694581, 6.95535], [8.8053, 0.0, 9.2738], [8.8053, 1.694581, 11.59225], [7.33775, 2.541871, 0.0], [7.33775, 4.236452, 2.31845], [7.33775, 2.541871, 4.6369], [7.33775, 4.236452, 6.95535], [7.33775, 2.541871, 9.2738], [7.33775, 4.236452, 11.59225], [5.8702, 5.083742, 0.0], [5.8702, 6.778323, 2.31845], [5.8702, 5.083742, 4.6369], [5.8702, 6.778323, 6.95535], [5.8702, 5.083742, 9.2738], [5.8702, 6.778323, 11.59225], [4.40265, 7.625613, 0.0], [4.40265, 9.320194, 2.31845], [4.40265, 7.625613, 4.6369], [4.40265, 9.320194, 6.95535], [4.40265, 7.625613, 9.2738], [4.40265, 9.320194, 11.59225]]}, "relaxed_by_dft_angstrom": {"symbols": ["Ti", "Ti", "Ti", "Ti", "Ti", "Ti", "Ti", "Ti", "Ti", "Ti", "Ti", "Ti", "Ti", "Ti", "Ti", "Ti", "Ti", "Ti", "Ti", "Ti", "Ti", "Ti", "Ti", "Ti", "Ti", "Ti", "Ti", "Ti", "Ti", "Ti", "Ti", "Ti", "Ti", "Ti", "Ti", "Ti", "Ti", "Ti", "Ti", "Ti", "Ti", "Ti", "Ti", "Ti", "Ti", "Ti", "Ti", "Ti", "Ti", "Ti", "Ti", "Ti", "Ti", "Ti", "Ti", "Ti", "Ti", "Ti", "Ti", "Ti", "Ti", "Ti", "Ti", "Ti", "Ti", "Ti", "Ti", "Ti", "Ti", "Ti", "Ti", "Ti", "Ti", "Ti", "Ti", "Ti", "Ti", "Ti", "Ti", "Ti", "Ti", "Ti", "Ti", "Ti", "Ti", "Ti", "Ti", "Ti", "Ti", "Ti", "Ti", "Ti", "Ti", "Ti", "Ti", "Ti"], "cell": [[11.7404, 0.0, 0.0], [-5.8702, 10.167485, 0.0], [0.0, 0.0, 13.9107]], "positions": [[-0.0, -0.0, -0.0], [0.0, 1.694581, 2.31845], [-0.0, -0.0, 4.6369], [0.0, 1.694581, 6.95535], [-0.0, -0.0, 9.2738], [0.0, 1.694581, 11.59225], [-1.46755, 2.541871, -0.0], [-1.46755, 4.236452, 2.31845], [-1.46755, 2.541871, 4.6369], [-1.46755, 4.236452, 6.95535], [-1.46755, 2.541871, 9.2738], [-1.46755, 4.236452, 11.59225], [-2.9351, 5.083742, -0.0], [-2.9351, 6.778323, 2.31845], [-2.9351, 5.083742, 4.6369], [-2.9351, 6.778323, 6.95535], [-2.9351, 5.083742, 9.2738], [-2.9351, 6.778323, 11.59225], [-4.40265, 7.625613, -0.0], [-4.40265, 9.320194, 2.31845], [-4.40265, 7.625613, 4.6369], [-4.40265, 9.320194, 6.95535], [-4.40265, 7.625613, 9.2738], [-4.40265, 9.320194, 11.59225], [2.9351, -0.0, -0.0], [2.9351, 1.694581, 2.31845], [2.9351, -0.0, 4.6369], [2.9351, 1.694581, 6.95535], [2.9351, -0.0, 9.2738], [2.9351, 1.694581, 11.59225], [1.46755, 2.541871, -0.0], [1.46755, 4.236452, 2.31845], [1.46755, 2.541871, 4.6369], [1.46755, 4.236452, 6.95535], [1.46755, 2.541871, 9.2738], [1.46755, 4.236452, 11.59225], [-0.0, 5.083742, -0.0], [-0.0, 6.778323, 2.31845], [-0.0, 5.083742, 4.6369], [-0.0, 6.778323, 6.95535], [-0.0, 5.083742, 9.2738], [-0.0, 6.778323, 11.59225], [-1.46755, 7.625613, -0.0], [-1.46755, 9.320194, 2.31845], [-1.46755, 7.625613, 4.6369], [-1.46755, 9.320194, 6.95535], [-1.46755, 7.625613, 9.2738], [-1.46755, 9.320194, 11.59225], [5.8702, -0.0, -0.0], [5.8702, 1.694581, 2.31845], [5.8702, -0.0, 4.6369], [5.8702, 1.694581, 6.95535], [5.8702, -0.0, 9.2738], [5.8702, 1.694581, 11.59225], [4.40265, 2.541871, -0.0], [4.40265, 4.236452, 2.31845], [4.40265, 2.541871, 4.6369], [4.40265, 4.236452, 6.95535], [4.40265, 2.541871, 9.2738], [4.40265, 4.236452, 11.59225], [2.9351, 5.083742, -0.0], [2.9351, 6.778323, 2.31845], [2.9351, 5.083742, 4.6369], [2.9351, 6.778323, 6.95535], [2.9351, 5.083742, 9.2738], [2.9351, 6.778323, 11.59225], [1.46755, 7.625613, -0.0], [1.46755, 9.320194, 2.31845], [1.46755, 7.625613, 4.6369], [1.46755, 9.320194, 6.95535], [1.46755, 7.625613, 9.2738], [1.46755, 9.320194, 11.59225], [8.8053, -0.0, -0.0], [8.8053, 1.694581, 2.31845], [8.8053, -0.0, 4.6369], [8.8053, 1.694581, 6.95535], [8.8053, -0.0, 9.2738], [8.8053, 1.694581, 11.59225], [7.33775, 2.541871, -0.0], [7.33775, 4.236452, 2.31845], [7.33775, 2.541871, 4.6369], [7.33775, 4.236452, 6.95535], [7.33775, 2.541871, 9.2738], [7.33775, 4.236452, 11.59225], [5.8702, 5.083742, -0.0], [5.8702, 6.778323, 2.31845], [5.8702, 5.083742, 4.6369], [5.8702, 6.778323, 6.95535], [5.8702, 5.083742, 9.2738], [5.8702, 6.778323, 11.59225], [4.40265, 7.625613, -0.0], [4.40265, 9.320194, 2.31845], [4.40265, 7.625613, 4.6369], [4.40265, 9.320194, 6.95535], [4.40265, 7.625613, 9.2738], [4.40265, 9.320194, 11.59225]]}}, {"cell": "grain with one I", "site": "in place of one Ti, 12 neighbours at 2.93–2.97 Å and the next at 4.16", "energy_from_the_grain_eV": 0.0, "k_mesh": [5, 5, 4], "energy_eV": -245441.85171381844, "stress_GPa": [[-0.2769, -0.0, -0.0], [-0.0, -0.2769, -0.0], [-0.0, -0.0, -0.5299]], "total_site_moment_bohr_magnetons": 0.0, "start_made_by": "relaxation in the learned potential PET-MAD", "start_angstrom": {"symbols": ["I", "Ti", "Ti", "Ti", "Ti", "Ti", "Ti", "Ti", "Ti", "Ti", "Ti", "Ti", "Ti", "Ti", "Ti", "Ti", "Ti", "Ti", "Ti", "Ti", "Ti", "Ti", "Ti", "Ti", "Ti", "Ti", "Ti", "Ti", "Ti", "Ti", "Ti", "Ti", "Ti", "Ti", "Ti", "Ti", "Ti", "Ti", "Ti", "Ti", "Ti", "Ti", "Ti", "Ti", "Ti", "Ti", "Ti", "Ti", "Ti", "Ti", "Ti", "Ti", "Ti", "Ti", "Ti", "Ti", "Ti", "Ti", "Ti", "Ti", "Ti", "Ti", "Ti", "Ti", "Ti", "Ti", "Ti", "Ti", "Ti", "Ti", "Ti", "Ti", "Ti", "Ti", "Ti", "Ti", "Ti", "Ti", "Ti", "Ti", "Ti", "Ti", "Ti", "Ti", "Ti", "Ti", "Ti", "Ti", "Ti", "Ti", "Ti", "Ti", "Ti", "Ti", "Ti", "Ti"], "cell": [[11.7404, 0.0, 0.0], [-5.8702, 10.167485, 0.0], [0.0, 0.0, 13.9107]], "positions": [[0.000944, 0.003896, 0.004883], [0.000944, 1.724956, 2.358424], [0.000944, 0.003896, 4.617323], [0.000944, 1.690351, 6.960233], [0.000944, 0.003896, 9.303143], [0.000944, 1.724956, 11.562042], [-1.515496, 2.569949, 0.004883], [-1.469464, 4.232762, 2.325015], [-1.461619, 2.547655, 4.649621], [-1.462457, 4.244873, 6.960233], [-1.461619, 2.547655, 9.270845], [-1.469464, 4.232762, 11.595451], [-2.922228, 5.094525, 0.004883], [-2.942155, 6.783537, 2.325015], [-2.93922, 5.084715, 4.639967], [-2.928163, 6.78355, 6.960233], [-2.93922, 5.084715, 9.280499], [-2.942155, 6.783537, 11.595451], [-4.405209, 7.575079, 0.004883], [-4.378774, 9.310851, 2.358424], [-4.397578, 7.632884, 4.649621], [-4.408743, 9.328153, 6.960233], [-4.397578, 7.632884, 9.270845], [-4.378774, 9.310851, 11.562042], [2.981431, 0.034145, 0.004883], [2.962117, 1.71353, 2.360867], [2.935186, -0.001367, 4.649621], [2.938299, 1.699779, 6.960233], [2.935186, -0.001367, 9.270845], [2.962117, 1.71353, 11.559599], [1.517384, 2.569949, 0.004883], [1.471352, 4.232762, 2.325015], [1.463507, 2.547655, 4.649621], [1.464345, 4.244873, 6.960233], [1.463507, 2.547655, 9.270845], [1.471352, 4.232762, 11.595451], [0.000944, 5.06638, 0.004883], [0.000944, 6.782219, 2.307604], [0.000944, 5.091124, 4.636618], [0.000944, 6.782219, 6.960233], [0.000944, 5.091124, 9.283848], [0.000944, 6.782219, 11.612862], [-1.485017, 7.640139, 0.004883], [-1.471746, 9.330359, 2.325015], [-1.463587, 7.627767, 4.636618], [-1.464762, 9.318235, 6.960233], [-1.463587, 7.627767, 9.283848], [-1.471746, 9.330359, 11.595451], [5.871144, -0.009877, 0.004883], [5.871144, 1.699919, 2.317472], [5.871144, 0.009743, 4.639967], [5.871144, 1.694581, 6.960233], [5.871144, 0.009743, 9.280499], [5.871144, 1.699919, 11.602994], [4.393781, 2.540101, 0.004883], [4.404843, 4.239627, 2.317472], [4.410226, 2.549596, 4.650436], [4.40022, 4.242296, 6.960233], [4.410226, 2.549596, 9.27003], [4.404843, 4.239627, 11.602994], [2.924116, 5.094525, 0.004883], [2.944043, 6.783537, 2.325015], [2.941108, 5.084715, 4.639967], [2.930051, 6.78355, 6.960233], [2.941108, 5.084715, 9.280499], [2.944043, 6.783537, 11.595451], [1.486905, 7.640139, 0.004883], [1.473634, 9.330359, 2.325015], [1.465475, 7.627767, 4.636618], [1.46665, 9.318235, 6.960233], [1.465475, 7.627767, 9.283848], [1.473634, 9.330359, 11.595451], [8.760857, 0.034145, 0.004883], [8.780171, 1.71353, 2.360867], [8.807102, -0.001367, 4.649621], [8.803989, 1.699779, 6.960233], [8.807102, -0.001367, 9.270845], [8.780171, 1.71353, 11.559599], [7.348507, 2.540101, 0.004883], [7.337445, 4.239627, 2.317472], [7.332063, 2.549596, 4.650436], [7.342068, 4.242296, 6.960233], [7.332063, 2.549596, 9.27003], [7.337445, 4.239627, 11.602994], [5.871144, 5.09897, 0.004883], [5.871144, 6.752113, 2.360867], [5.871144, 5.079981, 4.650436], [5.871144, 6.779616, 6.960233], [5.871144, 5.079981, 9.27003], [5.871144, 6.752113, 11.559599], [4.407097, 7.575079, 0.004883], [4.380663, 9.310851, 2.358424], [4.399466, 7.632884, 4.649621], [4.410631, 9.328153, 6.960233], [4.399466, 7.632884, 9.270845], [4.380663, 9.310851, 11.562042]]}, "relaxed_by_dft_angstrom": {"symbols": ["I", "Ti", "Ti", "Ti", "Ti", "Ti", "Ti", "Ti", "Ti", "Ti", "Ti", "Ti", "Ti", "Ti", "Ti", "Ti", "Ti", "Ti", "Ti", "Ti", "Ti", "Ti", "Ti", "Ti", "Ti", "Ti", "Ti", "Ti", "Ti", "Ti", "Ti", "Ti", "Ti", "Ti", "Ti", "Ti", "Ti", "Ti", "Ti", "Ti", "Ti", "Ti", "Ti", "Ti", "Ti", "Ti", "Ti", "Ti", "Ti", "Ti", "Ti", "Ti", "Ti", "Ti", "Ti", "Ti", "Ti", "Ti", "Ti", "Ti", "Ti", "Ti", "Ti", "Ti", "Ti", "Ti", "Ti", "Ti", "Ti", "Ti", "Ti", "Ti", "Ti", "Ti", "Ti", "Ti", "Ti", "Ti", "Ti", "Ti", "Ti", "Ti", "Ti", "Ti", "Ti", "Ti", "Ti", "Ti", "Ti", "Ti", "Ti", "Ti", "Ti", "Ti", "Ti", "Ti"], "cell": [[11.7404, 0.0, 0.0], [-5.8702, 10.167485, 0.0], [0.0, 0.0, 13.9107]], "positions": [[0.000944, 0.003896, 0.004883], [0.000944, 1.728858, 2.372426], [0.000944, 0.003896, 4.628944], [0.000944, 1.687463, 6.960233], [0.000944, 0.003896, 9.291522], [0.000944, 1.728858, 11.54804], [-1.507775, 2.562688, 0.004883], [-1.472729, 4.225185, 2.331724], [-1.460662, 2.547335, 4.646541], [-1.465502, 4.245408, 6.960233], [-1.460662, 2.547335, 9.273925], [-1.472729, 4.225185, 11.588742], [-2.922165, 5.094562, 0.004883], [-2.950349, 6.784498, 2.331724], [-2.937805, 5.085532, 4.643242], [-2.929222, 6.780646, 6.960233], [-2.937805, 5.085532, 9.277224], [-2.950349, 6.784498, 11.588742], [-4.407636, 7.585396, 0.004883], [-4.375395, 9.3089, 2.372426], [-4.397376, 7.633873, 4.646541], [-4.411244, 9.329597, 6.960233], [-4.397376, 7.633873, 9.273925], [-4.375395, 9.3089, 11.54804], [2.971283, 0.031089, 0.004883], [2.973502, 1.720103, 2.358129], [2.93443, -0.002035, 4.646541], [2.931976, 1.696128, 6.960233], [2.93443, -0.002035, 9.273925], [2.973502, 1.720103, 11.562337], [1.509663, 2.562688, 0.004883], [1.474617, 4.225185, 2.331724], [1.46255, 2.547335, 4.646541], [1.46739, 4.245408, 6.960233], [1.46255, 2.547335, 9.273925], [1.474617, 4.225185, 11.588742], [0.000944, 5.072972, 0.004883], [0.000944, 6.782219, 2.309248], [0.000944, 5.094482, 4.636157], [0.000944, 6.782219, 6.960233], [0.000944, 5.094482, 9.284309], [0.000944, 6.782219, 11.611218], [-1.479307, 7.636843, 0.004883], [-1.476676, 9.336974, 2.331724], [-1.460679, 7.626088, 4.636157], [-1.462776, 9.320604, 6.960233], [-1.460679, 7.626088, 9.284309], [-1.476676, 9.336974, 11.588742], [5.871144, -0.00995, 0.004883], [5.871144, 1.713033, 2.323635], [5.871144, 0.008109, 4.643242], [5.871144, 1.692499, 6.960233], [5.871144, 0.008109, 9.277224], [5.871144, 1.713033, 11.596831], [4.410024, 2.54948, 0.004883], [4.4162, 4.23307, 2.323635], [4.41102, 2.550055, 4.653692], [4.398418, 4.243337, 6.960233], [4.41102, 2.550055, 9.266774], [4.4162, 4.23307, 11.596831], [2.924053, 5.094562, 0.004883], [2.952237, 6.784498, 2.331724], [2.939693, 5.085532, 4.643242], [2.93111, 6.780646, 6.960233], [2.939693, 5.085532, 9.277224], [2.952237, 6.784498, 11.588742], [1.481196, 7.636843, 0.004883], [1.478564, 9.336974, 2.331724], [1.462567, 7.626088, 4.636157], [1.464664, 9.320604, 6.960233], [1.462567, 7.626088, 9.284309], [1.478564, 9.336974, 11.588742], [8.771005, 0.031089, 0.004883], [8.768786, 1.720103, 2.358129], [8.807858, -0.002035, 4.646541], [8.810312, 1.696128, 6.960233], [8.807858, -0.002035, 9.273925], [8.768786, 1.720103, 11.562337], [7.332264, 2.54948, 0.004883], [7.326088, 4.23307, 2.323635], [7.331268, 2.550055, 4.653692], [7.343871, 4.243337, 6.960233], [7.331268, 2.550055, 9.266774], [7.326088, 4.23307, 11.596831], [5.871144, 5.080214, 0.004883], [5.871144, 6.738966, 2.358129], [5.871144, 5.079063, 4.653692], [5.871144, 6.786917, 6.960233], [5.871144, 5.079063, 9.266774], [5.871144, 6.738966, 11.562337], [4.409524, 7.585396, 0.004883], [4.377283, 9.3089, 2.372426], [4.399264, 7.633873, 4.646541], [4.413132, 9.329597, 6.960233], [4.399264, 7.633873, 9.273925], [4.377283, 9.3089, 11.54804]]}}, {"cell": "clean Σ13(31-40) tilt boundary", "k_mesh": [4, 3, 2], "energy_eV": -280478.9120762817, "stress_GPa": [[-3.136, -0.0759, -0.1435], [-0.0759, -0.3206, -0.0244], [-0.1435, -0.0244, -0.8672]], "total_site_moment_bohr_magnetons": 0.0, "start_made_by": "relaxation in the learned potential PET-MAD", "start_angstrom": {"symbols": ["Ti", "Ti", "Ti", "Ti", "Ti", "Ti", "Ti", "Ti", "Ti", "Ti", "Ti", "Ti", "Ti", "Ti", "Ti", "Ti", "Ti", "Ti", "Ti", "Ti", "Ti", "Ti", "Ti", "Ti", "Ti", "Ti", "Ti", "Ti", "Ti", "Ti", "Ti", "Ti", "Ti", "Ti", "Ti", "Ti", "Ti", "Ti", "Ti", "Ti", "Ti", "Ti", "Ti", "Ti", "Ti", "Ti", "Ti", "Ti", "Ti", "Ti", "Ti", "Ti", "Ti", "Ti", "Ti", "Ti", "Ti", "Ti", "Ti", "Ti", "Ti", "Ti", "Ti", "Ti", "Ti", "Ti", "Ti", "Ti", "Ti", "Ti", "Ti", "Ti", "Ti", "Ti", "Ti", "Ti", "Ti", "Ti", "Ti", "Ti", "Ti", "Ti", "Ti", "Ti", "Ti", "Ti", "Ti", "Ti", "Ti", "Ti", "Ti", "Ti", "Ti", "Ti", "Ti", "Ti", "Ti", "Ti", "Ti", "Ti", "Ti", "Ti", "Ti", "Ti", "Ti", "Ti", "Ti", "Ti", "Ti", "Ti", "Ti", "Ti"], "cell": [[9.2738, 0.0, 0.0], [0.0, 10.582654, 0.0], [2.086605, -4.938572, 19.524311]], "positions": [[8.28454, 0.054344, 15.128377], [10.50137, 6.194177, 14.885966], [7.538523, 2.852863, 15.818952], [10.363365, -1.494287, 15.483573], [8.005874, 5.680644, 16.382661], [10.213457, 1.228113, 16.4364], [7.984972, -2.030272, 17.153544], [10.044853, 4.093215, 16.814181], [7.900077, 0.761094, 18.014877], [10.309619, -3.689929, 17.655989], [7.80404, 3.67524, 18.53224], [10.24223, -0.876169, 18.376243], [7.956606, -4.107916, 19.294708], [10.191912, 2.090138, 19.084585], [1.199149, 3.616692, 0.462917], [3.434455, 9.814746, 0.252795], [1.148831, 6.582999, 1.17126], [3.587021, 2.03159, 1.015263], [1.081442, 9.396759, 1.891513], [3.490984, 4.945736, 1.532626], [1.346208, 1.613615, 2.733321], [3.40609, 7.737102, 2.393959], [1.177604, 4.478717, 3.111103], [3.385187, 0.026186, 3.164842], [1.027696, 7.201117, 4.06393], [3.852539, 2.853967, 3.72855], [0.889691, -0.487348, 4.661536], [3.106521, 5.652486, 4.419126], [9.22433, 2.667513, 14.161333], [3.19349, -2.632634, 14.402546], [8.777668, 5.357126, 13.477312], [1.925109, 0.89383, 13.749151], [9.54044, -2.452385, 12.815077], [2.073404, 3.833525, 13.125368], [9.078475, 0.382243, 12.218897], [2.203842, 6.518549, 12.106542], [9.113709, 3.333952, 11.418415], [2.378839, -1.214925, 11.834881], [9.151986, 6.068601, 10.530876], [2.144233, 1.670867, 11.042547], [9.231581, -1.655996, 10.125378], [2.240914, 4.457767, 10.149531], [9.150147, 1.249063, 9.397972], [2.15948, 7.362826, 9.422124], [9.246828, 4.035963, 8.504955], [2.239075, -0.361771, 9.016626], [9.012222, 6.921755, 7.712621], [2.277352, 2.372878, 8.129088], [9.187219, -0.811719, 7.44096], [2.312587, 5.324586, 7.328606], [9.317657, 1.873305, 6.422135], [1.850622, 8.159215, 6.732426], [9.465952, 4.813, 5.798351], [2.613393, 0.349703, 6.07019], [8.197571, 8.339464, 5.144956], [2.166732, 3.039317, 5.38617], [3.64764, 0.054344, 15.128377], [5.86447, 6.194177, 14.885966], [2.901623, 2.852863, 15.818952], [5.726465, -1.494287, 15.483573], [3.368974, 5.680644, 16.382661], [5.576557, 1.228113, 16.4364], [3.348072, -2.030272, 17.153544], [5.407953, 4.093215, 16.814181], [3.263177, 0.761094, 18.014877], [5.672719, -3.689929, 17.655989], [3.16714, 3.67524, 18.53224], [5.60533, -0.876169, 18.376243], [3.319706, -4.107916, 19.294708], [5.555012, 2.090138, 19.084585], [5.836049, 3.616692, 0.462917], [8.071355, 9.814746, 0.252795], [5.785731, 6.582999, 1.17126], [8.223921, 2.03159, 1.015263], [5.718342, 9.396759, 1.891513], [8.127884, 4.945736, 1.532626], [5.983108, 1.613615, 2.733321], [8.04299, 7.737102, 2.393959], [5.814504, 4.478717, 3.111103], [8.022087, 0.026186, 3.164842], [5.664596, 7.201117, 4.06393], [8.489439, 2.853967, 3.72855], [5.526591, -0.487348, 4.661536], [7.743421, 5.652486, 4.419126], [4.58743, 2.667513, 14.161333], [7.83039, -2.632634, 14.402546], [4.140768, 5.357126, 13.477312], [6.562009, 0.89383, 13.749151], [4.90354, -2.452385, 12.815077], [6.710304, 3.833525, 13.125368], [4.441575, 0.382243, 12.218897], [6.840742, 6.518549, 12.106542], [4.476809, 3.333952, 11.418415], [7.015739, -1.214925, 11.834881], [4.515086, 6.068601, 10.530876], [6.781133, 1.670867, 11.042547], [4.594681, -1.655996, 10.125378], [6.877814, 4.457767, 10.149531], [4.513247, 1.249063, 9.397972], [6.79638, 7.362826, 9.422124], [4.609928, 4.035963, 8.504955], [6.875975, -0.361771, 9.016626], [4.375322, 6.921755, 7.712621], [6.914252, 2.372878, 8.129088], [4.550319, -0.811719, 7.44096], [6.949487, 5.324586, 7.328606], [4.680757, 1.873305, 6.422135], [6.487522, 8.159215, 6.732426], [4.829052, 4.813, 5.798351], [7.250293, 0.349703, 6.07019], [3.560671, 8.339464, 5.144956], [6.803632, 3.039317, 5.38617]]}, "relaxed_by_dft_angstrom": {"symbols": ["Ti", "Ti", "Ti", "Ti", "Ti", "Ti", "Ti", "Ti", "Ti", "Ti", "Ti", "Ti", "Ti", "Ti", "Ti", "Ti", "Ti", "Ti", "Ti", "Ti", "Ti", "Ti", "Ti", "Ti", "Ti", "Ti", "Ti", "Ti", "Ti", "Ti", "Ti", "Ti", "Ti", "Ti", "Ti", "Ti", "Ti", "Ti", "Ti", "Ti", "Ti", "Ti", "Ti", "Ti", "Ti", "Ti", "Ti", "Ti", "Ti", "Ti", "Ti", "Ti", "Ti", "Ti", "Ti", "Ti", "Ti", "Ti", "Ti", "Ti", "Ti", "Ti", "Ti", "Ti", "Ti", "Ti", "Ti", "Ti", "Ti", "Ti", "Ti", "Ti", "Ti", "Ti", "Ti", "Ti", "Ti", "Ti", "Ti", "Ti", "Ti", "Ti", "Ti", "Ti", "Ti", "Ti", "Ti", "Ti", "Ti", "Ti", "Ti", "Ti", "Ti", "Ti", "Ti", "Ti", "Ti", "Ti", "Ti", "Ti", "Ti", "Ti", "Ti", "Ti", "Ti", "Ti", "Ti", "Ti", "Ti", "Ti", "Ti", "Ti"], "cell": [[9.2738, 0.0, 0.0], [0.0, 10.582654, 0.0], [2.086605, -4.938572, 19.524311]], "positions": [[8.266245, -0.003844, 15.125327], [10.488684, 6.119645, 14.911225], [7.601742, 2.863128, 15.837667], [10.343627, -1.551484, 15.533203], [7.991599, 5.681297, 16.443662], [10.244124, 1.194685, 16.413109], [7.950306, -2.040427, 17.19225], [10.093816, 4.073308, 16.882448], [7.910004, 0.767075, 17.980974], [10.285554, -3.683872, 17.661337], [7.833141, 3.657098, 18.557568], [10.222191, -0.878294, 18.394464], [7.947344, -4.088056, 19.29952], [10.214422, 2.043683, 19.083473], [1.176639, 3.663147, 0.464029], [3.443718, 9.794886, 0.247982], [1.16887, 6.585124, 1.153038], [3.55792, 2.049732, 0.989935], [1.105507, 9.390702, 1.886165], [3.481057, 4.939755, 1.566528], [1.297245, 1.633522, 2.665054], [3.440755, 7.747257, 2.355253], [1.146937, 4.512145, 3.134393], [3.399462, 0.025533, 3.103841], [1.047434, 7.258314, 4.0143], [3.789319, 2.843702, 3.709835], [0.902377, -0.412815, 4.636277], [3.124816, 5.710673, 4.422176], [9.23041, 2.62554, 14.116963], [3.206888, -2.692462, 14.452464], [8.82481, 5.311663, 13.444288], [1.936064, 0.812288, 13.72427], [9.512648, -2.419723, 12.813399], [2.11737, 3.764682, 13.100728], [9.10428, 0.410212, 12.159538], [2.169004, 6.491472, 12.125931], [9.143169, 3.333716, 11.389454], [2.366476, -1.235673, 11.780823], [9.128286, 6.096689, 10.534258], [2.159727, 1.670412, 11.020416], [9.245279, -1.649528, 10.119512], [2.241889, 4.450624, 10.15898], [9.149172, 1.256206, 9.388523], [2.145783, 7.356358, 9.427991], [9.231334, 4.036418, 8.527087], [2.262776, -0.389859, 9.013244], [9.024585, 6.942502, 7.76668], [2.247892, 2.373114, 8.158049], [9.222057, -0.784643, 7.421572], [2.286781, 5.296618, 7.387965], [9.273691, 1.942148, 6.446775], [1.878413, 8.126553, 6.734103], [9.454997, 4.894541, 5.823233], [2.566251, 0.395167, 6.103214], [8.184173, 8.399292, 5.095038], [2.160651, 3.08129, 5.43054], [3.629345, -0.003844, 15.125327], [5.851784, 6.119645, 14.911225], [2.964842, 2.863128, 15.837667], [5.706727, -1.551484, 15.533203], [3.354699, 5.681297, 16.443662], [5.607224, 1.194685, 16.413109], [3.313406, -2.040427, 17.19225], [5.456916, 4.073308, 16.882448], [3.273104, 0.767075, 17.980974], [5.648654, -3.683872, 17.661337], [3.196241, 3.657098, 18.557568], [5.585291, -0.878294, 18.394464], [3.310444, -4.088056, 19.29952], [5.577522, 2.043683, 19.083473], [5.813539, 3.663147, 0.464029], [8.080618, 9.794886, 0.247982], [5.80577, 6.585124, 1.153038], [8.19482, 2.049732, 0.989935], [5.742407, 9.390702, 1.886165], [8.117957, 4.939755, 1.566528], [5.934145, 1.633522, 2.665054], [8.077655, 7.747257, 2.355253], [5.783837, 4.512145, 3.134393], [8.036362, 0.025533, 3.103841], [5.684334, 7.258314, 4.0143], [8.426219, 2.843702, 3.709835], [5.539277, -0.412815, 4.636277], [7.761716, 5.710673, 4.422176], [4.59351, 2.62554, 14.116963], [7.843788, -2.692462, 14.452464], [4.18791, 5.311663, 13.444288], [6.572964, 0.812288, 13.72427], [4.875748, -2.419723, 12.813399], [6.75427, 3.764682, 13.100728], [4.46738, 0.410212, 12.159538], [6.805904, 6.491472, 12.125931], [4.506269, 3.333716, 11.389454], [7.003376, -1.235673, 11.780823], [4.491386, 6.096689, 10.534258], [6.796627, 1.670412, 11.020416], [4.608379, -1.649528, 10.119512], [6.878789, 4.450624, 10.15898], [4.512272, 1.256206, 9.388523], [6.782683, 7.356358, 9.427991], [4.594434, 4.036418, 8.527087], [6.899676, -0.389859, 9.013244], [4.387685, 6.942502, 7.76668], [6.884792, 2.373114, 8.158049], [4.585157, -0.784643, 7.421572], [6.923681, 5.296618, 7.387965], [4.636791, 1.942148, 6.446775], [6.515313, 8.126553, 6.734103], [4.818097, 4.894541, 5.823233], [7.203151, 0.395167, 6.103214], [3.547273, 8.399292, 5.095038], [6.797551, 3.08129, 5.43054]]}}, {"cell": "Σ13(31-40) tilt boundary with one I", "site": "in place of one Ti, 0.1 Å from site 17, 12 neighbours at 2.75–3.35 Å and the next at 4.10", "energy_from_the_grain_eV": -0.171, "k_mesh": [4, 3, 2], "energy_eV": -285501.6598411438, "stress_GPa": [[-3.4665, -0.0469, -0.2697], [-0.0469, -0.465, 0.0796], [-0.2697, 0.0796, -1.3548]], "total_site_moment_bohr_magnetons": 0.0, "start_made_by": "relaxation in the learned potential PET-MAD", "start_angstrom": {"symbols": ["Ti", "Ti", "Ti", "Ti", "I", "Ti", "Ti", "Ti", "Ti", "Ti", "Ti", "Ti", "Ti", "Ti", "Ti", "Ti", "Ti", "Ti", "Ti", "Ti", "Ti", "Ti", "Ti", "Ti", "Ti", "Ti", "Ti", "Ti", "Ti", "Ti", "Ti", "Ti", "Ti", "Ti", "Ti", "Ti", "Ti", "Ti", "Ti", "Ti", "Ti", "Ti", "Ti", "Ti", "Ti", "Ti", "Ti", "Ti", "Ti", "Ti", "Ti", "Ti", "Ti", "Ti", "Ti", "Ti", "Ti", "Ti", "Ti", "Ti", "Ti", "Ti", "Ti", "Ti", "Ti", "Ti", "Ti", "Ti", "Ti", "Ti", "Ti", "Ti", "Ti", "Ti", "Ti", "Ti", "Ti", "Ti", "Ti", "Ti", "Ti", "Ti", "Ti", "Ti", "Ti", "Ti", "Ti", "Ti", "Ti", "Ti", "Ti", "Ti", "Ti", "Ti", "Ti", "Ti", "Ti", "Ti", "Ti", "Ti", "Ti", "Ti", "Ti", "Ti", "Ti", "Ti", "Ti", "Ti", "Ti", "Ti", "Ti", "Ti"], "cell": [[9.2738, 0.0, 0.0], [0.0, 10.582654, 0.0], [2.086605, -4.938572, 19.524311]], "positions": [[8.257956, 0.031688, 15.148118], [10.523582, 6.14542, 14.918218], [7.644385, 2.918352, 15.763736], [10.363199, -1.489911, 15.520133], [7.979043, 5.79144, 16.522786], [10.237919, 1.2708, 16.409905], [7.951308, -1.953768, 17.187036], [10.165998, 4.109713, 17.002028], [7.924552, 0.816436, 17.987184], [10.347993, -3.608589, 17.727498], [7.860294, 3.634805, 18.627312], [10.228957, -0.833249, 18.376054], [7.971758, -4.101166, 19.36208], [10.239854, 2.067449, 19.107534], [1.186197, 3.661359, 0.438006], [3.451755, 9.811083, 0.288331], [1.18291, 6.574113, 1.165259], [3.571438, 2.056305, 1.008105], [1.128879, 9.362103, 1.927987], [3.492731, 4.938195, 1.569989], [1.300247, 1.616687, 2.670321], [3.45526, 7.737709, 2.37394], [1.157298, 4.488406, 3.127378], [3.41149, 0.02555, 3.126699], [1.054975, 7.231772, 4.029408], [3.801439, 2.836488, 3.720481], [0.910556, -0.428335, 4.652401], [3.137985, 5.695381, 4.420349], [9.193599, 2.554412, 14.038307], [3.202513, -2.677572, 14.44226], [8.744055, 5.282918, 13.47928], [1.945288, 0.822174, 13.707683], [9.506513, -2.441739, 12.829866], [2.081545, 3.77667, 13.095853], [9.099205, 0.367655, 12.162611], [2.148807, 6.478471, 12.1298], [9.13905, 3.330393, 11.356223], [2.352045, -1.237719, 11.772986], [9.114379, 6.075966, 10.553712], [2.14639, 1.660087, 11.01852], [9.241074, -1.674443, 10.119192], [2.239787, 4.451577, 10.143315], [9.147954, 1.229837, 9.380225], [2.137873, 7.339141, 9.428284], [9.227224, 4.026107, 8.525239], [2.261215, -0.404569, 9.013485], [9.025264, 6.918622, 7.770562], [2.244259, 2.363591, 8.160432], [9.228913, -0.809365, 7.424313], [2.287784, 5.28187, 7.375468], [9.277428, 1.920488, 6.449206], [1.881114, 8.110608, 6.740662], [9.456671, 4.870675, 5.825052], [2.566292, 0.380402, 6.1178], [8.1892, 8.38407, 5.101189], [2.165354, 3.06281, 5.428647], [3.626763, 0.032552, 15.132932], [5.806196, 6.218134, 14.894343], [2.978931, 2.912796, 15.826817], [5.694087, -1.490148, 15.530998], [3.350828, 5.706746, 16.482421], [5.634231, 1.268414, 16.414384], [3.318505, -2.019986, 17.188695], [5.455133, 4.097479, 16.902424], [3.289061, 0.795809, 17.966756], [5.593391, -3.623828, 17.739745], [3.233618, 3.654865, 18.572156], [5.592625, -0.83188, 18.384724], [3.319844, -4.080364, 19.335582], [5.595668, 2.06706, 19.110071], [5.824061, 3.654143, 0.436975], [8.135013, 9.795259, 0.305647], [5.819297, 6.572173, 1.166426], [8.203016, 2.06857, 1.011249], [5.757273, 9.380864, 1.895804], [8.126868, 4.938382, 1.570085], [5.937777, 1.623891, 2.668787], [8.085157, 7.737309, 2.37981], [5.794289, 4.492043, 3.130005], [8.047565, 0.025554, 3.124113], [5.691379, 7.238578, 4.033506], [8.440771, 2.836971, 3.724348], [5.548724, -0.430484, 4.64371], [7.772334, 5.697439, 4.423658], [4.598615, 2.650456, 14.124855], [7.807686, -2.610331, 14.40584], [4.122739, 5.321914, 13.465872], [6.574197, 0.820758, 13.71696], [4.871289, -2.409111, 12.818223], [6.720411, 3.750699, 12.997669], [4.460195, 0.418947, 12.156228], [6.792646, 6.502467, 12.14034], [4.477489, 3.325136, 11.377952], [6.982049, -1.225999, 11.751558], [4.485022, 6.087606, 10.54334], [6.796011, 1.66978, 11.008146], [4.600936, -1.661335, 10.114261], [6.869788, 4.444411, 10.143651], [4.50926, 1.240523, 9.388411], [6.775199, 7.34384, 9.423539], [4.588647, 4.023274, 8.524006], [6.899329, -0.40283, 8.999418], [4.387207, 6.921833, 7.769527], [6.883726, 2.365073, 8.151561], [4.587787, -0.80433, 7.423357], [6.92224, 5.285011, 7.377148], [4.639511, 1.921683, 6.448974], [6.517988, 8.113109, 6.739605], [4.821557, 4.873511, 5.823024], [7.204861, 0.380007, 6.112551], [3.545927, 8.386092, 5.098021], [6.803028, 3.064596, 5.428558]]}, "relaxed_by_dft_angstrom": {"symbols": ["Ti", "Ti", "Ti", "Ti", "I", "Ti", "Ti", "Ti", "Ti", "Ti", "Ti", "Ti", "Ti", "Ti", "Ti", "Ti", "Ti", "Ti", "Ti", "Ti", "Ti", "Ti", "Ti", "Ti", "Ti", "Ti", "Ti", "Ti", "Ti", "Ti", "Ti", "Ti", "Ti", "Ti", "Ti", "Ti", "Ti", "Ti", "Ti", "Ti", "Ti", "Ti", "Ti", "Ti", "Ti", "Ti", "Ti", "Ti", "Ti", "Ti", "Ti", "Ti", "Ti", "Ti", "Ti", "Ti", "Ti", "Ti", "Ti", "Ti", "Ti", "Ti", "Ti", "Ti", "Ti", "Ti", "Ti", "Ti", "Ti", "Ti", "Ti", "Ti", "Ti", "Ti", "Ti", "Ti", "Ti", "Ti", "Ti", "Ti", "Ti", "Ti", "Ti", "Ti", "Ti", "Ti", "Ti", "Ti", "Ti", "Ti", "Ti", "Ti", "Ti", "Ti", "Ti", "Ti", "Ti", "Ti", "Ti", "Ti", "Ti", "Ti", "Ti", "Ti", "Ti", "Ti", "Ti", "Ti", "Ti", "Ti", "Ti", "Ti"], "cell": [[9.2738, 0.0, 0.0], [0.0, 10.582654, 0.0], [2.086605, -4.938572, 19.524311]], "positions": [[8.277238, 0.050785, 15.153998], [10.442335, 6.152144, 14.922101], [7.666465, 2.883723, 15.786809], [10.391091, -1.464017, 15.52646], [7.985314, 5.723435, 16.539488], [10.266018, 1.269426, 16.406852], [7.943001, -2.037566, 17.143536], [10.18311, 4.105383, 17.026609], [7.926368, 0.78734, 17.977052], [10.387383, -3.642871, 17.721816], [7.847092, 3.609504, 18.634437], [10.228675, -0.875308, 18.357409], [7.9766, -4.135472, 19.341966], [10.250472, 2.052761, 19.107385], [1.190929, 3.648257, 0.429907], [3.452656, 9.796691, 0.345615], [1.18799, 6.571085, 1.176724], [3.569581, 2.037411, 1.011213], [1.120891, 9.352909, 1.952781], [3.493812, 4.922334, 1.561172], [1.302088, 1.617858, 2.679496], [3.454934, 7.719719, 2.387399], [1.150326, 4.485484, 3.119684], [3.40218, 0.021012, 3.151133], [1.048769, 7.225287, 4.049198], [3.806015, 2.829732, 3.71862], [0.896107, -0.419272, 4.666367], [3.12383, 5.68363, 4.424993], [9.225266, 2.610671, 14.070063], [3.181597, -2.662855, 14.437444], [8.842758, 5.327365, 13.322671], [1.946936, 0.841296, 13.70286], [9.522433, -2.410886, 12.829267], [2.113814, 3.780687, 13.127196], [9.090698, 0.383556, 12.155763], [2.142162, 6.504117, 12.121597], [9.150676, 3.309076, 11.359953], [2.346865, -1.222522, 11.758238], [9.09781, 6.097799, 10.510368], [2.142898, 1.665277, 11.011938], [9.228525, -1.664163, 10.103798], [2.223219, 4.458148, 10.164723], [9.136784, 1.234421, 9.376703], [2.129272, 7.348505, 9.418416], [9.217603, 4.028333, 8.523085], [2.249151, -0.392839, 9.003514], [9.015089, 6.926654, 7.747535], [2.2358, 2.379059, 8.161188], [9.208745, -0.802175, 7.418767], [2.276897, 5.285712, 7.385764], [9.271312, 1.924817, 6.449938], [1.884009, 8.116943, 6.748049], [9.444011, 4.860832, 5.823535], [2.56112, 0.383462, 6.118151], [8.169096, 8.385128, 5.087816], [2.157066, 3.060926, 5.42239], [3.643379, 0.061848, 15.135949], [5.834973, 6.301739, 14.933395], [2.990179, 2.898979, 15.87635], [5.722016, -1.464389, 15.517254], [3.379356, 5.683773, 16.377401], [5.633549, 1.286809, 16.411184], [3.334671, -2.027636, 17.179079], [5.466912, 4.111008, 16.919525], [3.287199, 0.775396, 17.981412], [5.568399, -3.653788, 17.779173], [3.23861, 3.68147, 18.59259], [5.597919, -0.841286, 18.371114], [3.310105, -4.117012, 19.354158], [5.586354, 2.057215, 19.113653], [5.821086, 3.626811, 0.431691], [8.117247, 9.770682, 0.348688], [5.821712, 6.550906, 1.164703], [8.220503, 2.046524, 1.007258], [5.749736, 9.352188, 1.943061], [8.133339, 4.920956, 1.544055], [5.938924, 1.608502, 2.656103], [8.087947, 7.712144, 2.385942], [5.795097, 4.483394, 3.116193], [8.044506, 0.018899, 3.136473], [5.681683, 7.2188, 4.045394], [8.43335, 2.828083, 3.717775], [5.535973, -0.419424, 4.657738], [7.767353, 5.685349, 4.416722], [4.638504, 2.693359, 14.155784], [7.82284, -2.577047, 14.361157], [4.182825, 5.352577, 13.434989], [6.581261, 0.851485, 13.706764], [4.863652, -2.394071, 12.82217], [6.76011, 3.774697, 13.015653], [4.453124, 0.425021, 12.160915], [6.783503, 6.533693, 12.121521], [4.483746, 3.325245, 11.403001], [6.977774, -1.224439, 11.748096], [4.467143, 6.096318, 10.534012], [6.785209, 1.682444, 11.003498], [4.587079, -1.653868, 10.115417], [6.862446, 4.448528, 10.158376], [4.496774, 1.253173, 9.392174], [6.755832, 7.352438, 9.407839], [4.579114, 4.030476, 8.53718], [6.880981, -0.390776, 9.000547], [4.379181, 6.924383, 7.757604], [6.874921, 2.374853, 8.150949], [4.572232, -0.799536, 7.422125], [6.912386, 5.287013, 7.381124], [4.632269, 1.927759, 6.458088], [6.51528, 8.117117, 6.739906], [4.806381, 4.86137, 5.825572], [7.197497, 0.382754, 6.111538], [3.53925, 8.381002, 5.095724], [6.79222, 3.061854, 5.420506]]}}, {"cell": "Σ13(31-40) tilt boundary with one I", "site": "in place of one Ti, 0.1 Å from site 10, 12 neighbours at 2.73–3.26 Å and the next at 4.05", "energy_from_the_grain_eV": -0.138, "k_mesh": [4, 3, 2], "energy_eV": -285501.6378814668, "stress_GPa": [[-3.548, -0.0532, -0.1968], [-0.0532, -0.8613, -0.2077], [-0.1968, -0.2077, -0.839]], "total_site_moment_bohr_magnetons": 0.0, "start_made_by": "relaxation in the learned potential PET-MAD", "start_angstrom": {"symbols": ["Ti", "Ti", "Ti", "Ti", "Ti", "Ti", "Ti", "Ti", "Ti", "Ti", "Ti", "Ti", "Ti", "Ti", "Ti", "Ti", "Ti", "Ti", "Ti", "Ti", "Ti", "Ti", "I", "Ti", "Ti", "Ti", "Ti", "Ti", "Ti", "Ti", "Ti", "Ti", "Ti", "Ti", "Ti", "Ti", "Ti", "Ti", "Ti", "Ti", "Ti", "Ti", "Ti", "Ti", "Ti", "Ti", "Ti", "Ti", "Ti", "Ti", "Ti", "Ti", "Ti", "Ti", "Ti", "Ti", "Ti", "Ti", "Ti", "Ti", "Ti", "Ti", "Ti", "Ti", "Ti", "Ti", "Ti", "Ti", "Ti", "Ti", "Ti", "Ti", "Ti", "Ti", "Ti", "Ti", "Ti", "Ti", "Ti", "Ti", "Ti", "Ti", "Ti", "Ti", "Ti", "Ti", "Ti", "Ti", "Ti", "Ti", "Ti", "Ti", "Ti", "Ti", "Ti", "Ti", "Ti", "Ti", "Ti", "Ti", "Ti", "Ti", "Ti", "Ti", "Ti", "Ti", "Ti", "Ti", "Ti", "Ti", "Ti", "Ti"], "cell": [[9.2738, 0.0, 0.0], [0.0, 10.582654, 0.0], [2.086605, -4.938572, 19.524311]], "positions": [[8.276022, -0.012417, 15.13413], [10.490943, 6.10636, 14.904782], [7.602865, 2.841059, 15.842847], [10.344504, -1.559734, 15.540905], [7.992796, 5.66456, 16.431762], [10.251992, 1.177749, 16.432448], [7.945833, -2.053917, 17.202879], [10.095042, 4.059238, 16.883955], [7.907401, 0.744467, 18.002605], [10.295435, -3.688655, 17.643251], [7.828728, 3.622726, 18.563749], [10.219387, -0.903129, 18.41353], [7.94583, -4.122314, 19.237761], [10.214171, 2.023987, 19.097987], [1.164328, 3.599137, 0.460465], [3.434149, 9.775227, 0.236616], [1.171151, 6.646074, 1.165354], [3.596378, 1.99625, 0.963227], [1.107923, 9.392548, 1.890886], [3.517322, 4.907392, 1.560732], [1.318849, 1.636714, 2.629698], [3.487349, 7.800161, 2.357214], [1.119916, 4.563756, 3.151409], [3.387437, 0.036041, 3.109094], [1.055215, 7.352684, 3.994543], [3.885135, 2.799072, 3.737031], [0.897131, -0.349585, 4.63928], [3.190775, 5.817142, 4.438175], [9.232095, 2.617341, 14.125585], [3.211657, -2.704007, 14.463688], [8.828233, 5.305409, 13.441063], [1.93535, 0.800373, 13.738262], [9.514625, -2.419583, 12.816532], [2.119023, 3.754962, 13.111163], [9.106298, 0.408989, 12.167273], [2.176988, 6.489105, 12.127238], [9.14766, 3.334414, 11.39644], [2.368164, -1.238625, 11.785792], [9.128099, 6.109491, 10.543817], [2.162151, 1.668051, 11.036669], [9.250003, -1.640747, 10.122964], [2.244873, 4.456035, 10.165662], [9.156932, 1.270455, 9.398811], [2.150746, 7.356771, 9.422485], [9.236747, 4.058902, 8.532909], [2.269326, -0.388916, 9.017124], [9.02431, 6.963759, 7.782591], [2.25169, 2.391849, 8.161209], [9.231513, -0.7504, 7.425056], [2.292366, 5.302713, 7.368788], [9.273212, 1.98881, 6.449285], [1.865478, 8.138418, 6.717974], [9.433885, 4.936603, 5.853399], [2.565268, 0.430087, 6.125102], [8.208489, 8.435133, 5.112796], [2.18167, 3.090132, 5.431939], [3.631806, -0.010121, 15.138668], [5.847816, 6.110807, 14.906078], [2.969696, 2.841459, 15.844978], [5.710323, -1.551564, 15.540262], [3.351611, 5.659885, 16.441423], [5.592972, 1.184268, 16.436955], [3.312216, -2.04207, 17.204382], [5.466673, 4.066294, 16.881801], [3.269065, 0.735957, 18.036821], [5.639665, -3.696154, 17.636724], [3.203836, 3.619559, 18.552747], [5.579414, -0.906447, 18.420034], [3.314517, -4.094881, 19.303218], [5.572187, 2.017697, 19.096981], [5.814145, 3.660302, 0.472344], [8.086857, 9.767791, 0.207999], [5.793577, 6.588069, 1.157278], [8.147893, 1.969851, 0.964419], [5.744526, 9.452418, 1.854691], [8.062032, 4.959949, 1.558851], [5.949554, 1.641986, 2.682884], [8.039239, 7.781151, 2.344066], [5.782648, 4.547532, 3.143834], [8.035315, 0.007245, 3.091194], [5.689165, 7.315881, 4.044903], [8.385733, 2.776487, 3.682928], [5.539362, -0.379712, 4.629049], [7.693428, 5.7732, 4.491062], [4.594303, 2.617682, 14.124283], [7.847107, -2.699634, 14.461922], [4.190536, 5.306524, 13.442101], [6.573373, 0.800863, 13.7421], [4.875264, -2.419227, 12.81701], [6.755843, 3.752679, 13.11385], [4.468895, 0.40967, 12.172448], [6.803005, 6.486705, 12.13605], [4.507395, 3.339645, 11.393193], [7.005852, -1.238518, 11.789725], [4.494041, 6.103765, 10.52604], [6.799214, 1.667206, 11.03812], [4.611176, -1.640662, 10.125913], [6.882965, 4.448629, 10.182764], [4.512776, 1.263198, 9.4054], [6.781235, 7.368132, 9.440217], [4.596148, 4.046703, 8.539628], [6.907691, -0.377616, 9.021265], [4.377481, 6.967657, 7.739005], [6.88818, 2.379175, 8.180098], [4.598633, -0.768446, 7.437348], [6.934035, 5.309631, 7.424994], [4.636735, 1.950066, 6.47772], [6.532482, 8.153421, 6.750639], [4.835851, 4.898888, 5.835203], [7.218954, 0.431325, 6.08652], [3.546615, 8.461691, 5.097459], [6.796599, 3.130377, 5.46172]]}, "relaxed_by_dft_angstrom": {"symbols": ["Ti", "Ti", "Ti", "Ti", "Ti", "Ti", "Ti", "Ti", "Ti", "Ti", "Ti", "Ti", "Ti", "Ti", "Ti", "Ti", "Ti", "Ti", "Ti", "Ti", "Ti", "Ti", "I", "Ti", "Ti", "Ti", "Ti", "Ti", "Ti", "Ti", "Ti", "Ti", "Ti", "Ti", "Ti", "Ti", "Ti", "Ti", "Ti", "Ti", "Ti", "Ti", "Ti", "Ti", "Ti", "Ti", "Ti", "Ti", "Ti", "Ti", "Ti", "Ti", "Ti", "Ti", "Ti", "Ti", "Ti", "Ti", "Ti", "Ti", "Ti", "Ti", "Ti", "Ti", "Ti", "Ti", "Ti", "Ti", "Ti", "Ti", "Ti", "Ti", "Ti", "Ti", "Ti", "Ti", "Ti", "Ti", "Ti", "Ti", "Ti", "Ti", "Ti", "Ti", "Ti", "Ti", "Ti", "Ti", "Ti", "Ti", "Ti", "Ti", "Ti", "Ti", "Ti", "Ti", "Ti", "Ti", "Ti", "Ti", "Ti", "Ti", "Ti", "Ti", "Ti", "Ti", "Ti", "Ti", "Ti", "Ti", "Ti", "Ti"], "cell": [[9.2738, 0.0, 0.0], [0.0, 10.582654, 0.0], [2.086605, -4.938572, 19.524311]], "positions": [[8.278119, -0.013382, 15.125021], [10.493049, 6.103612, 14.902473], [7.59651, 2.838269, 15.843403], [10.3423, -1.564868, 15.538446], [7.99061, 5.657122, 16.420458], [10.257468, 1.169915, 16.441357], [7.94618, -2.046045, 17.191904], [10.093771, 4.051794, 16.879861], [7.904861, 0.750117, 17.992592], [10.278939, -3.697064, 17.637908], [7.824252, 3.636451, 18.550038], [10.221612, -0.909643, 18.417988], [7.938592, -4.117509, 19.252994], [10.200068, 2.030254, 19.112406], [1.174266, 3.578368, 0.502536], [3.435073, 9.784865, 0.226561], [1.148899, 6.627749, 1.225561], [3.575524, 1.99845, 0.928981], [1.103124, 9.397982, 1.88703], [3.528005, 4.915987, 1.540263], [1.318602, 1.58602, 2.64409], [3.470481, 7.783752, 2.352136], [1.116784, 4.541996, 3.169292], [3.40376, 0.020353, 3.097716], [1.062326, 7.385121, 4.039442], [3.826797, 2.812951, 3.721755], [0.904743, -0.356184, 4.644394], [3.182802, 5.836681, 4.424642], [9.230946, 2.61525, 14.130368], [3.21475, -2.706208, 14.473202], [8.829819, 5.305382, 13.439583], [1.93475, 0.804568, 13.74328], [9.510885, -2.419455, 12.81488], [2.119403, 3.756376, 13.115762], [9.110243, 0.414278, 12.165919], [2.177249, 6.488487, 12.133436], [9.150127, 3.338064, 11.399984], [2.368564, -1.233972, 11.784973], [9.133501, 6.111718, 10.542147], [2.171088, 1.675319, 11.032231], [9.251448, -1.64048, 10.120131], [2.245458, 4.459971, 10.167194], [9.162468, 1.272782, 9.403004], [2.161153, 7.362953, 9.432132], [9.235015, 4.056085, 8.535954], [2.273327, -0.38372, 9.012959], [9.034074, 6.96083, 7.784654], [2.266458, 2.392928, 8.153607], [9.234791, -0.752617, 7.427368], [2.296307, 5.310357, 7.378454], [9.277395, 1.9698, 6.474689], [1.882644, 8.155906, 6.729789], [9.44643, 4.936416, 5.849425], [2.583142, 0.439261, 6.106774], [8.204249, 8.438664, 5.120219], [2.180471, 3.106501, 5.423809], [3.625571, -0.016258, 15.152273], [5.848056, 6.10435, 14.904591], [2.965907, 2.837396, 15.854373], [5.707253, -1.557477, 15.529313], [3.345877, 5.656979, 16.446333], [5.584305, 1.17691, 16.442449], [3.313707, -2.046781, 17.207482], [5.457015, 4.056579, 16.881618], [3.265278, 0.732443, 18.066522], [5.646938, -3.704646, 17.630668], [3.191531, 3.623016, 18.560426], [5.582796, -0.906705, 18.415322], [3.302784, -4.112554, 19.277091], [5.562655, 2.028547, 19.109141], [5.811643, 3.651515, 0.454399], [8.074592, 9.777059, 0.218582], [5.777728, 6.593477, 1.148867], [8.146033, 1.989367, 0.966549], [5.735282, 9.432577, 1.851894], [8.029256, 4.96057, 1.542427], [5.928837, 1.649795, 2.666447], [8.031317, 7.792917, 2.330674], [5.772838, 4.531419, 3.139848], [8.02268, -0.007408, 3.076896], [5.706966, 7.29288, 4.029109], [8.39629, 2.749402, 3.674339], [5.54598, -0.375787, 4.631666], [7.730831, 5.76855, 4.470508], [4.591736, 2.610593, 14.12896], [7.847739, -2.702601, 14.460257], [4.190544, 5.304958, 13.448131], [6.572766, 0.801928, 13.744985], [4.868004, -2.420373, 12.811218], [6.754954, 3.755559, 13.120045], [4.470693, 0.412783, 12.176664], [6.805725, 6.488362, 12.135643], [4.50908, 3.346, 11.397735], [7.008263, -1.235118, 11.791522], [4.498537, 6.109016, 10.532951], [6.800889, 1.672908, 11.03773], [4.616254, -1.630682, 10.124466], [6.887497, 4.455697, 10.180947], [4.517878, 1.268027, 9.401634], [6.785977, 7.371592, 9.437772], [4.595469, 4.059452, 8.544321], [6.91443, -0.372617, 9.020593], [4.390754, 6.970601, 7.742109], [6.888306, 2.383901, 8.180301], [4.608, -0.753329, 7.440118], [6.935791, 5.305924, 7.42292], [4.648754, 1.969935, 6.455315], [6.533498, 8.145528, 6.741164], [4.820161, 4.909563, 5.831575], [7.220403, 0.438506, 6.079976], [3.578063, 8.463301, 5.113435], [6.834726, 3.138385, 5.447773]]}}, {"cell": "Σ13(31-40) tilt boundary with one I", "site": "in place of one Ti, 0.1 Å from site 16, 12 neighbours at 2.75–3.08 Å and the next at 4.06", "energy_from_the_grain_eV": -0.05, "k_mesh": [4, 3, 2], "energy_eV": -285501.54314375966, "stress_GPa": [[-3.4545, -0.1408, -0.1964], [-0.1408, -0.5305, -0.0087], [-0.1964, -0.0087, -1.2561]], "total_site_moment_bohr_magnetons": 0.0, "start_made_by": "relaxation in the learned potential PET-MAD", "start_angstrom": {"symbols": ["Ti", "Ti", "Ti", "Ti", "Ti", "Ti", "Ti", "Ti", "Ti", "Ti", "Ti", "Ti", "Ti", "Ti", "Ti", "Ti", "Ti", "Ti", "Ti", "Ti", "Ti", "Ti", "Ti", "Ti", "Ti", "Ti", "Ti", "Ti", "Ti", "Ti", "Ti", "Ti", "Ti", "Ti", "I", "Ti", "Ti", "Ti", "Ti", "Ti", "Ti", "Ti", "Ti", "Ti", "Ti", "Ti", "Ti", "Ti", "Ti", "Ti", "Ti", "Ti", "Ti", "Ti", "Ti", "Ti", "Ti", "Ti", "Ti", "Ti", "Ti", "Ti", "Ti", "Ti", "Ti", "Ti", "Ti", "Ti", "Ti", "Ti", "Ti", "Ti", "Ti", "Ti", "Ti", "Ti", "Ti", "Ti", "Ti", "Ti", "Ti", "Ti", "Ti", "Ti", "Ti", "Ti", "Ti", "Ti", "Ti", "Ti", "Ti", "Ti", "Ti", "Ti", "Ti", "Ti", "Ti", "Ti", "Ti", "Ti", "Ti", "Ti", "Ti", "Ti", "Ti", "Ti", "Ti", "Ti", "Ti", "Ti", "Ti", "Ti"], "cell": [[9.2738, 0.0, 0.0], [0.0, 10.582654, 0.0], [2.086605, -4.938572, 19.524311]], "positions": [[8.35532, -0.036379, 15.103148], [10.486398, 6.116111, 14.919432], [7.606267, 2.838317, 15.824694], [10.379529, -1.575449, 15.654062], [7.997483, 5.646331, 16.452159], [10.260205, 1.203387, 16.41477], [7.952995, -2.052482, 17.234404], [10.1063, 4.070838, 16.911022], [7.92569, 0.744415, 17.96636], [10.287778, -3.686816, 17.682549], [7.837549, 3.630799, 18.563502], [10.225138, -0.886224, 18.428353], [7.952032, -4.111415, 19.322775], [10.222799, 2.029598, 19.096969], [1.180566, 3.656912, 0.483136], [3.44984, 9.77495, 0.251977], [1.173429, 6.566226, 1.156887], [3.559791, 2.037245, 0.998743], [1.108064, 9.377391, 1.889425], [3.482138, 4.926937, 1.59321], [1.300615, 1.628363, 2.676886], [3.441696, 7.732503, 2.356358], [1.143307, 4.505296, 3.15251], [3.402556, 0.01566, 3.094219], [1.043698, 7.247584, 4.018423], [3.789805, 2.833298, 3.721465], [0.895832, -0.419393, 4.630794], [3.123657, 5.704481, 4.435922], [9.277996, 2.70484, 14.163068], [3.181867, -2.665672, 14.437315], [8.833309, 5.336621, 13.427185], [2.000654, 0.894636, 13.760348], [9.484156, -2.367418, 12.894515], [2.139555, 3.805508, 13.101419], [9.102833, 0.538499, 12.160603], [2.135969, 6.5471, 12.132384], [9.152581, 3.429689, 11.374207], [2.373293, -1.210576, 11.752552], [9.119959, 6.14841, 10.527129], [2.210673, 1.710024, 10.968108], [9.248875, -1.64475, 10.074752], [2.235044, 4.490558, 10.1707], [9.141315, 1.232904, 9.36125], [2.140732, 7.380331, 9.413988], [9.220744, 4.038215, 8.556209], [2.286806, -0.37948, 8.949749], [9.011685, 6.955654, 7.770641], [2.232098, 2.387786, 8.156911], [9.222195, -0.78471, 7.422218], [2.275357, 5.300242, 7.392362], [9.274885, 1.932812, 6.460979], [1.86909, 8.125448, 6.721422], [9.444473, 4.883781, 5.844279], [2.570072, 0.39417, 6.077086], [8.18003, 8.398881, 5.087244], [2.158791, 3.083588, 5.436669], [3.714796, 0.001135, 15.113965], [5.849187, 6.116041, 14.931658], [2.972142, 2.87281, 15.834732], [5.733564, -1.558547, 15.563125], [3.361728, 5.697417, 16.454641], [5.632002, 1.175427, 16.428058], [3.336935, -2.050343, 17.219347], [5.465624, 4.065436, 16.897834], [3.277656, 0.758539, 17.975127], [5.662151, -3.69997, 17.67824], [3.203548, 3.644412, 18.568824], [5.585143, -0.884325, 18.425674], [3.317078, -4.101613, 19.309813], [5.585562, 2.023788, 19.091209], [5.816367, 3.654985, 0.484633], [8.08485, 9.778844, 0.258527], [5.810062, 6.562708, 1.155639], [8.19776, 2.036703, 1.005983], [5.7455, 9.37025, 1.891823], [8.120221, 4.929636, 1.595091], [5.937409, 1.628342, 2.679341], [8.080174, 7.733757, 2.36036], [5.781297, 4.504949, 3.151824], [8.037233, 0.017066, 3.102147], [5.682002, 7.246898, 4.013245], [8.426161, 2.834147, 3.722162], [5.532261, -0.41938, 4.632285], [7.761034, 5.707654, 4.439116], [4.603084, 2.627223, 14.132509], [7.86681, -2.753429, 14.513874], [4.19179, 5.338917, 13.44723], [6.513351, 0.798896, 13.755127], [4.865381, -2.38191, 12.82845], [6.738458, 3.800721, 13.110805], [4.474847, 0.429403, 12.12923], [6.813293, 6.543212, 12.13909], [4.502424, 3.344854, 11.392719], [6.955235, -1.2165, 11.700942], [4.480947, 6.1209, 10.559816], [6.752824, 1.723717, 10.981917], [4.595392, -1.643895, 10.113722], [6.868888, 4.484178, 10.18485], [4.512074, 1.271161, 9.372434], [6.771197, 7.383326, 9.423288], [4.584016, 4.042589, 8.550132], [6.855871, -0.396078, 8.939705], [4.377996, 6.93801, 7.772805], [6.883034, 2.389958, 8.156398], [4.572962, -0.803124, 7.390399], [6.916999, 5.298733, 7.401409], [4.634553, 1.935977, 6.462494], [6.500723, 8.116135, 6.713759], [4.812492, 4.885498, 5.841572], [7.203264, 0.398714, 6.089192], [3.540335, 8.391661, 5.082764], [6.795315, 3.083323, 5.436748]]}, "relaxed_by_dft_angstrom": {"symbols": ["Ti", "Ti", "Ti", "Ti", "Ti", "Ti", "Ti", "Ti", "Ti", "Ti", "Ti", "Ti", "Ti", "Ti", "Ti", "Ti", "Ti", "Ti", "Ti", "Ti", "Ti", "Ti", "Ti", "Ti", "Ti", "Ti", "Ti", "Ti", "Ti", "Ti", "Ti", "Ti", "Ti", "Ti", "I", "Ti", "Ti", "Ti", "Ti", "Ti", "Ti", "Ti", "Ti", "Ti", "Ti", "Ti", "Ti", "Ti", "Ti", "Ti", "Ti", "Ti", "Ti", "Ti", "Ti", "Ti", "Ti", "Ti", "Ti", "Ti", "Ti", "Ti", "Ti", "Ti", "Ti", "Ti", "Ti", "Ti", "Ti", "Ti", "Ti", "Ti", "Ti", "Ti", "Ti", "Ti", "Ti", "Ti", "Ti", "Ti", "Ti", "Ti", "Ti", "Ti", "Ti", "Ti", "Ti", "Ti", "Ti", "Ti", "Ti", "Ti", "Ti", "Ti", "Ti", "Ti", "Ti", "Ti", "Ti", "Ti", "Ti", "Ti", "Ti", "Ti", "Ti", "Ti", "Ti", "Ti", "Ti", "Ti", "Ti", "Ti"], "cell": [[9.2738, 0.0, 0.0], [0.0, 10.582654, 0.0], [2.086605, -4.938572, 19.524311]], "positions": [[8.453565, 0.011253, 15.015326], [10.479189, 6.141071, 14.932695], [7.603202, 2.842934, 15.808148], [10.342822, -1.581713, 15.658874], [8.00023, 5.66049, 16.437257], [10.286274, 1.205318, 16.409106], [7.939035, -2.057371, 17.213033], [10.107625, 4.066661, 16.894116], [7.94014, 0.729989, 17.939337], [10.286059, -3.688636, 17.695023], [7.849937, 3.633859, 18.549554], [10.233154, -0.896488, 18.415612], [7.952871, -4.115489, 19.313054], [10.221745, 2.028765, 19.094012], [1.18284, 3.635946, 0.488613], [3.456225, 9.767622, 0.261254], [1.183563, 6.567635, 1.159814], [3.571122, 2.035623, 1.006734], [1.11094, 9.368807, 1.89593], [3.491237, 4.919006, 1.5873], [1.306172, 1.622201, 2.685277], [3.453863, 7.722241, 2.356232], [1.149787, 4.505284, 3.148067], [3.40839, -0.000109, 3.089796], [1.045462, 7.24694, 4.027455], [3.796314, 2.822748, 3.73379], [0.891721, -0.414766, 4.642196], [3.122607, 5.699891, 4.435392], [9.28454, 2.743151, 14.168112], [3.182731, -2.672027, 14.454538], [8.820942, 5.358724, 13.404532], [2.050879, 1.02564, 13.713817], [9.47967, -2.407724, 12.885721], [2.116145, 3.887354, 13.124984], [9.089441, 0.48555, 12.205743], [2.152272, 6.599012, 12.122661], [9.182059, 3.379403, 11.380325], [2.330056, -1.164518, 11.711558], [9.118842, 6.128923, 10.530118], [2.210384, 1.723234, 10.956167], [9.203998, -1.691858, 10.050148], [2.243051, 4.513527, 10.170476], [9.149438, 1.210762, 9.380334], [2.135768, 7.389604, 9.40188], [9.233619, 4.039737, 8.554995], [2.273169, -0.366744, 8.943056], [9.00893, 6.933822, 7.752914], [2.235486, 2.387066, 8.1639], [9.202281, -0.777346, 7.412723], [2.281645, 5.30066, 7.389243], [9.276637, 1.936734, 6.45741], [1.869671, 8.131163, 6.728456], [9.449022, 4.87627, 5.839058], [2.58283, 0.39733, 6.064382], [8.171615, 8.399576, 5.083908], [2.163431, 3.084003, 5.440435], [3.665477, 0.002111, 15.16907], [5.842211, 6.14253, 14.932218], [2.988401, 2.873508, 15.842454], [5.726785, -1.564711, 15.557217], [3.36351, 5.680589, 16.461908], [5.618373, 1.170491, 16.448878], [3.337701, -2.06125, 17.211378], [5.485092, 4.07454, 16.898341], [3.284593, 0.75056, 18.013377], [5.660061, -3.709305, 17.688266], [3.216812, 3.637449, 18.566526], [5.584257, -0.889006, 18.431016], [3.324301, -4.104227, 19.319731], [5.599809, 2.021055, 19.0907], [5.824544, 3.650018, 0.465806], [8.09301, 9.772655, 0.253218], [5.818714, 6.55535, 1.145292], [8.197906, 2.027518, 1.012609], [5.75787, 9.36267, 1.885966], [8.131421, 4.923968, 1.580059], [5.937265, 1.620904, 2.678663], [8.087642, 7.716889, 2.360666], [5.791645, 4.498792, 3.136041], [8.039778, 0.00785, 3.106992], [5.685123, 7.247381, 4.015087], [8.425277, 2.827949, 3.723645], [5.521309, -0.411975, 4.641996], [7.752115, 5.700515, 4.443346], [4.604589, 2.641711, 14.132559], [7.851332, -2.702284, 14.455736], [4.187004, 5.370265, 13.440915], [6.472657, 0.765834, 13.812086], [4.842787, -2.371721, 12.820179], [6.708782, 3.844201, 13.107026], [4.462512, 0.411813, 12.138394], [6.786507, 6.564214, 12.122439], [4.488704, 3.338961, 11.412819], [6.937546, -1.208281, 11.723866], [4.480887, 6.107825, 10.541817], [6.733016, 1.725153, 11.043281], [4.578175, -1.661434, 10.118302], [6.87358, 4.449631, 10.212653], [4.527687, 1.273263, 9.384076], [6.753113, 7.348748, 9.410186], [4.596619, 4.035648, 8.551833], [6.836927, -0.402156, 8.945498], [4.376232, 6.933658, 7.756207], [6.896208, 2.368963, 8.181975], [4.563749, -0.80365, 7.393775], [6.91598, 5.280305, 7.410841], [4.641158, 1.937132, 6.489733], [6.513458, 8.116405, 6.722979], [4.820139, 4.884814, 5.83139], [7.200955, 0.403796, 6.084612], [3.538958, 8.389415, 5.080818], [6.793611, 3.086726, 5.446198]]}}, {"cell": "Σ13(31-40) tilt boundary with one I", "site": "interstitial, 10 neighbours at 2.67–3.03 Å and the next at 3.78", "energy_from_the_grain_eV": 0.131, "k_mesh": [4, 3, 2], "energy_eV": -288005.57942336466, "stress_GPa": [[-4.0679, -0.1304, -0.8021], [-0.1304, -2.1706, -0.6422], [-0.8021, -0.6422, -2.7624]], "total_site_moment_bohr_magnetons": 0.0, "start_made_by": "relaxation in the learned potential PET-MAD", "start_angstrom": {"symbols": ["Ti", "Ti", "Ti", "Ti", "Ti", "Ti", "Ti", "Ti", "Ti", "Ti", "Ti", "Ti", "Ti", "Ti", "Ti", "Ti", "Ti", "Ti", "Ti", "Ti", "Ti", "Ti", "Ti", "Ti", "Ti", "Ti", "Ti", "Ti", "Ti", "Ti", "Ti", "Ti", "Ti", "Ti", "Ti", "Ti", "Ti", "Ti", "Ti", "Ti", "Ti", "Ti", "Ti", "Ti", "Ti", "Ti", "Ti", "Ti", "Ti", "Ti", "Ti", "Ti", "Ti", "Ti", "Ti", "Ti", "Ti", "Ti", "Ti", "Ti", "Ti", "Ti", "Ti", "Ti", "Ti", "Ti", "Ti", "Ti", "Ti", "Ti", "Ti", "Ti", "Ti", "Ti", "Ti", "Ti", "Ti", "Ti", "Ti", "Ti", "Ti", "Ti", "Ti", "Ti", "Ti", "Ti", "Ti", "Ti", "Ti", "Ti", "Ti", "Ti", "Ti", "Ti", "Ti", "Ti", "Ti", "Ti", "Ti", "Ti", "Ti", "Ti", "Ti", "Ti", "Ti", "Ti", "Ti", "Ti", "Ti", "Ti", "Ti", "Ti", "I"], "cell": [[9.2738, 0.0, 0.0], [0.0, 10.582654, 0.0], [2.086605, -4.938572, 19.524311]], "positions": [[8.20365, 0.044887, 15.146564], [10.397725, 6.280231, 15.023153], [8.047676, 2.990551, 16.037118], [10.223246, -1.446273, 15.562628], [8.07485, 5.747424, 16.510698], [10.548544, 1.376562, 16.34094], [7.945037, -1.981349, 17.209183], [10.349746, 4.197231, 17.266988], [8.024398, 0.877003, 17.879413], [10.282797, -3.492579, 17.810588], [7.976819, 3.773961, 18.721875], [10.264066, -0.699761, 18.371761], [8.001198, -4.036595, 19.385639], [10.307922, 2.116259, 19.124896], [1.217006, 3.737641, 0.437468], [3.528302, 9.896896, 0.357165], [1.256043, 6.600607, 1.162512], [3.603961, 2.162824, 1.034991], [1.171127, 9.403244, 1.980795], [3.535585, 5.009086, 1.553034], [1.30672, 1.6311, 2.68909], [3.503857, 7.803773, 2.335238], [1.207566, 4.484151, 3.098148], [3.437615, 0.078624, 3.152908], [1.070666, 7.233889, 4.005952], [3.813462, 2.874945, 3.698152], [0.923692, -0.434008, 4.651705], [3.16469, 5.722409, 4.344189], [10.362479, 3.58591, 14.575916], [2.997433, -2.61333, 14.433497], [8.62814, 5.237997, 13.416544], [1.505255, 0.770231, 13.573518], [9.351846, -2.474371, 12.838249], [2.347365, 3.819903, 12.352109], [8.959479, 0.134597, 11.868377], [1.91227, 6.455401, 12.200481], [9.269711, 3.28308, 11.084866], [2.159606, -1.343155, 11.706453], [9.029508, 5.986385, 10.513575], [2.195211, 1.563076, 10.904135], [9.142329, -1.862698, 10.03122], [2.255713, 4.359903, 9.879003], [9.12674, 1.178399, 9.284079], [2.096266, 7.213534, 9.374218], [9.215475, 4.001186, 8.36959], [2.210798, -0.514817, 8.981675], [9.000982, 6.870368, 7.750037], [2.234711, 2.289445, 8.084476], [9.208548, -0.83678, 7.36942], [2.308766, 5.250992, 7.204962], [9.266115, 1.900177, 6.377431], [1.880644, 8.08011, 6.726822], [9.471007, 4.898791, 5.736898], [2.563552, 0.357347, 6.120092], [8.183014, 8.378133, 5.085785], [2.167455, 3.033224, 5.389067], [3.547951, -0.037914, 15.039224], [5.733328, 6.227945, 15.076929], [3.488706, 3.24797, 15.920109], [5.60452, -1.54785, 15.633341], [3.344643, 5.884544, 16.724253], [5.686356, 1.347882, 16.235587], [3.283378, -1.945932, 17.237851], [5.739876, 4.279616, 17.088377], [3.404998, 0.870003, 17.972621], [5.708365, -3.540599, 17.800957], [3.386418, 3.696357, 18.704073], [5.646771, -0.724201, 18.369447], [3.358674, -4.004511, 19.401824], [5.710991, 2.122582, 19.038881], [5.867644, 3.746343, 0.423832], [8.194597, 9.89644, 0.383041], [5.874583, 6.581125, 1.165673], [8.220932, 2.161873, 1.048293], [5.811116, 9.420618, 1.969677], [8.179193, 5.009046, 1.590224], [5.948012, 1.640922, 2.705614], [8.12448, 7.794722, 2.367262], [5.830823, 4.489873, 3.101038], [8.066529, 0.078414, 3.176006], [5.708317, 7.244441, 4.017225], [8.451515, 2.872906, 3.710923], [5.556715, -0.432632, 4.657003], [7.779292, 5.720487, 4.38007], [3.871248, 2.124329, 13.581768], [7.6922, -2.680103, 14.46235], [3.810475, 5.358665, 13.769674], [6.109836, 0.494369, 13.665928], [4.768149, -2.521279, 12.871934], [5.987793, 3.766653, 13.734693], [4.330504, 0.104442, 11.972073], [6.648019, 6.224947, 12.214681], [4.623589, 3.220654, 11.166209], [6.826937, -1.483548, 11.695302], [4.298001, 5.952067, 10.799395], [6.688714, 1.486608, 10.986367], [4.487962, -1.815691, 10.054719], [6.882546, 4.38381, 10.110039], [4.505705, 1.154709, 9.230026], [6.658765, 7.141131, 9.449792], [4.624215, 4.058078, 8.441509], [6.867632, -0.520679, 9.047337], [4.362913, 6.852686, 7.773149], [6.856381, 2.286323, 8.181999], [4.576546, -0.85914, 7.374167], [6.944008, 5.244672, 7.284008], [4.639497, 1.935136, 6.375458], [6.522383, 8.069798, 6.775333], [4.843, 4.898964, 5.766788], [7.168597, 0.362458, 6.160313], [3.547735, 8.372566, 5.070842], [6.827503, 3.055316, 5.434179], [8.190334, 2.338136, 13.362547]]}, "relaxed_by_dft_angstrom": {"symbols": ["Ti", "Ti", "Ti", "Ti", "Ti", "Ti", "Ti", "Ti", "Ti", "Ti", "Ti", "Ti", "Ti", "Ti", "Ti", "Ti", "Ti", "Ti", "Ti", "Ti", "Ti", "Ti", "Ti", "Ti", "Ti", "Ti", "Ti", "Ti", "Ti", "Ti", "Ti", "Ti", "Ti", "Ti", "Ti", "Ti", "Ti", "Ti", "Ti", "Ti", "Ti", "Ti", "Ti", "Ti", "Ti", "Ti", "Ti", "Ti", "Ti", "Ti", "Ti", "Ti", "Ti", "Ti", "Ti", "Ti", "Ti", "Ti", "Ti", "Ti", "Ti", "Ti", "Ti", "Ti", "Ti", "Ti", "Ti", "Ti", "Ti", "Ti", "Ti", "Ti", "Ti", "Ti", "Ti", "Ti", "Ti", "Ti", "Ti", "Ti", "Ti", "Ti", "Ti", "Ti", "Ti", "Ti", "Ti", "Ti", "Ti", "Ti", "Ti", "Ti", "Ti", "Ti", "Ti", "Ti", "Ti", "Ti", "Ti", "Ti", "Ti", "Ti", "Ti", "Ti", "Ti", "Ti", "Ti", "Ti", "Ti", "Ti", "Ti", "Ti", "I"], "cell": [[9.2738, 0.0, 0.0], [0.0, 10.582654, 0.0], [2.086605, -4.938572, 19.524311]], "positions": [[8.20795, 0.031549, 15.148001], [10.473266, 6.245027, 14.941612], [7.928648, 2.939316, 16.029239], [10.253248, -1.480689, 15.608343], [8.17342, 5.686548, 16.436741], [10.636639, 1.413975, 16.309065], [7.995978, -1.976941, 17.210689], [10.328698, 4.078887, 17.175494], [8.107831, 0.852734, 17.91769], [10.33551, -3.551852, 17.780955], [7.971391, 3.787787, 18.709964], [10.330606, -0.755626, 18.368806], [8.031749, -4.054099, 19.380342], [10.302242, 2.117826, 19.166167], [1.253237, 3.723538, 0.474727], [3.517022, 9.87052, 0.39988], [1.298497, 6.629658, 1.181291], [3.66001, 2.15904, 1.037863], [1.158814, 9.424965, 1.990161], [3.572698, 4.989033, 1.561511], [1.339892, 1.650789, 2.682869], [3.526703, 7.826819, 2.372414], [1.222451, 4.526947, 3.112335], [3.44953, 0.088044, 3.164755], [1.076886, 7.243569, 4.041861], [3.82468, 2.874917, 3.705273], [0.936437, -0.425313, 4.656623], [3.18525, 5.721201, 4.336635], [10.472, 3.502292, 14.647023], [3.012184, -2.577798, 14.419036], [8.591957, 5.217008, 13.46238], [1.440446, 0.663558, 13.607922], [9.349818, -2.503271, 12.807157], [2.188269, 3.923806, 12.347638], [8.969214, 0.153455, 11.942407], [1.965127, 6.511038, 12.184297], [9.111694, 3.325486, 11.096622], [2.176204, -1.334708, 11.698299], [9.064694, 5.967554, 10.491875], [2.102395, 1.585158, 10.963624], [9.101869, -1.816155, 10.032422], [2.190809, 4.3654, 9.836312], [9.07264, 1.204794, 9.295346], [2.063181, 7.272924, 9.367227], [9.169309, 3.996121, 8.336072], [2.149449, -0.474293, 8.982469], [8.987435, 6.884907, 7.74738], [2.187766, 2.295632, 8.059592], [9.145481, -0.823109, 7.391461], [2.277715, 5.29287, 7.19449], [9.254984, 1.884558, 6.368008], [1.879149, 8.105589, 6.750011], [9.468233, 4.90994, 5.730756], [2.557671, 0.355013, 6.103318], [8.186879, 8.382512, 5.105881], [2.16417, 3.033841, 5.394033], [3.534677, -0.025457, 15.102469], [5.761481, 6.138156, 15.052473], [3.750777, 3.259918, 15.749219], [5.624486, -1.594542, 15.601332], [3.393345, 5.812206, 16.664531], [5.725541, 1.206463, 16.360361], [3.363303, -1.974752, 17.228853], [5.72906, 4.300471, 17.172655], [3.415523, 0.886472, 18.006786], [5.788186, -3.577861, 17.757239], [3.36289, 3.687376, 18.662467], [5.677994, -0.765403, 18.409909], [3.417407, -4.007341, 19.369904], [5.733126, 2.126282, 19.03716], [5.925266, 3.737203, 0.442748], [8.216819, 9.89511, 0.355968], [5.888121, 6.605392, 1.202398], [8.267277, 2.1261, 1.046655], [5.841242, 9.437144, 1.966131], [8.206743, 5.00449, 1.581936], [5.980612, 1.661512, 2.719737], [8.149322, 7.782616, 2.395652], [5.856182, 4.509151, 3.115663], [8.080354, 0.09653, 3.204197], [5.717582, 7.260988, 4.052523], [8.468887, 2.892519, 3.70881], [5.560204, -0.434952, 4.66442], [7.768489, 5.716433, 4.415514], [3.675231, 2.111817, 13.48271], [7.752358, -2.708069, 14.497124], [3.814444, 5.381099, 13.648217], [6.03216, 0.591833, 13.780032], [4.77819, -2.548165, 12.834455], [5.915954, 3.775972, 13.507017], [4.364284, 0.077888, 11.992572], [6.645063, 6.250322, 12.179687], [4.498247, 3.269067, 11.1065], [6.847099, -1.436565, 11.779236], [4.289882, 5.945852, 10.693717], [6.61248, 1.517408, 11.063006], [4.457917, -1.814004, 10.045269], [6.802478, 4.426294, 10.05321], [4.420324, 1.172279, 9.243262], [6.67432, 7.212951, 9.492178], [4.580786, 4.013341, 8.349944], [6.783332, -0.471156, 9.07419], [4.363889, 6.838674, 7.814846], [6.808901, 2.284234, 8.210284], [4.527095, -0.850149, 7.390852], [6.909945, 5.288142, 7.294238], [4.639453, 1.900984, 6.36477], [6.515193, 8.100522, 6.811434], [4.825639, 4.902708, 5.759196], [7.157623, 0.365761, 6.158848], [3.547679, 8.365661, 5.090634], [6.81566, 3.064032, 5.454342], [8.197745, 2.329068, 13.39338]]}}, {"cell": "clean (10-11) twin boundary", "k_mesh": [4, 6, 1], "energy_eV": -210366.14538684112, "stress_GPa": [[1.9174, 0.0083, -0.1148], [0.0083, -0.379, 0.297], [-0.1148, 0.297, -0.4918]], "total_site_moment_bohr_magnetons": 0.0, "start_made_by": "relaxation in the learned potential PET-MAD", "start_angstrom": {"symbols": ["Ti", "Ti", "Ti", "Ti", "Ti", "Ti", "Ti", "Ti", "Ti", "Ti", "Ti", "Ti", "Ti", "Ti", "Ti", "Ti", "Ti", "Ti", "Ti", "Ti", "Ti", "Ti", "Ti", "Ti", "Ti", "Ti", "Ti", "Ti", "Ti", "Ti", "Ti", "Ti", "Ti", "Ti", "Ti", "Ti", "Ti", "Ti", "Ti", "Ti", "Ti", "Ti", "Ti", "Ti", "Ti", "Ti", "Ti", "Ti", "Ti", "Ti", "Ti", "Ti", "Ti", "Ti", "Ti", "Ti", "Ti", "Ti", "Ti", "Ti", "Ti", "Ti", "Ti", "Ti", "Ti", "Ti", "Ti", "Ti", "Ti", "Ti", "Ti", "Ti", "Ti", "Ti", "Ti", "Ti", "Ti", "Ti", "Ti", "Ti", "Ti", "Ti", "Ti", "Ti"], "cell": [[8.8053, -0.0, 0.0], [-1.46755, 5.287906, 0.0], [-0.073378, 0.969449, 31.313173]], "positions": [[3.486124, 5.436102, 23.640529], [3.490704, 1.723911, 25.576501], [2.013436, 4.234139, 25.853377], [0.542851, 2.951038, 27.968863], [3.483304, 5.728514, 27.950425], [2.016021, 4.259084, 30.094539], [0.551189, 1.717879, 30.318815], [3.560421, 4.540173, 1.024664], [2.095589, 1.998968, 1.24894], [0.628306, 0.529538, 3.393053], [3.568759, 3.307015, 3.374616], [2.098174, 2.023913, 5.490102], [3.556006, 4.534141, 5.766978], [0.625486, 0.82195, 7.702949], [2.029194, 2.969499, 23.308551], [0.556047, 1.35005, 21.420337], [3.504996, 4.187497, 21.060325], [2.030999, 2.549173, 19.199311], [2.048123, 5.394744, 18.825165], [3.50841, 3.748591, 16.974285], [2.059592, 1.309107, 16.595718], [2.052018, 4.948945, 14.74776], [0.6032, 2.509461, 14.369194], [2.063487, 0.863308, 12.518314], [2.080611, 3.708879, 12.144168], [0.606614, 2.070555, 10.283154], [3.555563, 4.908002, 9.923141], [2.082416, 3.288553, 8.034928], [6.421224, 5.436102, 23.640529], [6.425804, 1.723911, 25.576501], [4.948536, 4.234139, 25.853377], [3.477951, 2.951038, 27.968863], [6.418404, 5.728514, 27.950425], [4.951121, 4.259084, 30.094539], [3.486289, 1.717879, 30.318815], [6.495521, 4.540173, 1.024664], [5.030689, 1.998968, 1.24894], [3.563406, 0.529538, 3.393053], [6.503859, 3.307015, 3.374616], [5.033274, 2.023913, 5.490102], [6.491106, 4.534141, 5.766978], [3.560586, 0.82195, 7.702949], [4.964294, 2.969499, 23.308551], [3.491147, 1.35005, 21.420337], [6.440096, 4.187497, 21.060325], [4.966099, 2.549173, 19.199311], [4.983223, 5.394744, 18.825165], [6.44351, 3.748591, 16.974285], [4.994692, 1.309107, 16.595718], [4.987118, 4.948945, 14.74776], [3.5383, 2.509461, 14.369194], [4.998587, 0.863308, 12.518314], [5.015711, 3.708879, 12.144168], [3.541714, 2.070555, 10.283154], [6.490663, 4.908002, 9.923141], [5.017516, 3.288553, 8.034928], [0.551024, 5.436102, 23.640529], [0.555604, 1.723911, 25.576501], [-0.921664, 4.234139, 25.853377], [6.413051, 2.951038, 27.968863], [0.548204, 5.728514, 27.950425], [-0.919079, 4.259084, 30.094539], [6.421389, 1.717879, 30.318815], [0.625321, 4.540173, 1.024664], [7.965789, 1.998968, 1.24894], [6.498506, 0.529538, 3.393053], [0.633659, 3.307015, 3.374616], [7.968374, 2.023913, 5.490102], [0.620906, 4.534141, 5.766978], [6.495686, 0.82195, 7.702949], [7.899394, 2.969499, 23.308551], [6.426247, 1.35005, 21.420337], [0.569896, 4.187497, 21.060325], [7.901199, 2.549173, 19.199311], [-0.886977, 5.394744, 18.825165], [0.57331, 3.748591, 16.974285], [7.929792, 1.309107, 16.595718], [-0.883082, 4.948945, 14.74776], [6.4734, 2.509461, 14.369194], [7.933687, 0.863308, 12.518314], [-0.854489, 3.708879, 12.144168], [6.476814, 2.070555, 10.283154], [0.620463, 4.908002, 9.923141], [-0.852684, 3.288553, 8.034928]]}, "relaxed_by_dft_angstrom": {"symbols": ["Ti", "Ti", "Ti", "Ti", "Ti", "Ti", "Ti", "Ti", "Ti", "Ti", "Ti", "Ti", "Ti", "Ti", "Ti", "Ti", "Ti", "Ti", "Ti", "Ti", "Ti", "Ti", "Ti", "Ti", "Ti", "Ti", "Ti", "Ti", "Ti", "Ti", "Ti", "Ti", "Ti", "Ti", "Ti", "Ti", "Ti", "Ti", "Ti", "Ti", "Ti", "Ti", "Ti", "Ti", "Ti", "Ti", "Ti", "Ti", "Ti", "Ti", "Ti", "Ti", "Ti", "Ti", "Ti", "Ti", "Ti", "Ti", "Ti", "Ti", "Ti", "Ti", "Ti", "Ti", "Ti", "Ti", "Ti", "Ti", "Ti", "Ti", "Ti", "Ti", "Ti", "Ti", "Ti", "Ti", "Ti", "Ti", "Ti", "Ti", "Ti", "Ti", "Ti", "Ti"], "cell": [[8.8053, 0.0, 0.0], [-1.46755, 5.287906, 0.0], [-0.073378, 0.969449, 31.313173]], "positions": [[3.495286, 5.414456, 23.63594], [3.494652, 1.707471, 25.536297], [2.023453, 4.215751, 25.852533], [0.554068, 2.956346, 27.962268], [3.489871, 5.748814, 27.931642], [2.02027, 4.261156, 30.074581], [0.552258, 1.728696, 30.354635], [3.559352, 4.529356, 0.988843], [2.09134, 1.996896, 1.268897], [0.621739, 0.509238, 3.411836], [3.557542, 3.301706, 3.381211], [2.088157, 2.042301, 5.490946], [3.552058, 4.550581, 5.807181], [0.616324, 0.843596, 7.707539], [2.031868, 2.946477, 23.2965], [0.565775, 1.336462, 21.414758], [3.506016, 4.17412, 21.056302], [2.039961, 2.541914, 19.194436], [2.046486, 5.387071, 18.822816], [3.515363, 3.746804, 16.9704], [2.055124, 1.305577, 16.597514], [2.056486, 4.952475, 14.745965], [0.596247, 2.511248, 14.373079], [2.065124, 0.870981, 12.520663], [2.071649, 3.716138, 12.149042], [0.605594, 2.083932, 10.287177], [3.545835, 4.92159, 9.92872], [2.079742, 3.311575, 8.046978], [6.430386, 5.414456, 23.63594], [6.429752, 1.707471, 25.536297], [4.958553, 4.215751, 25.852533], [3.489168, 2.956346, 27.962268], [6.424971, 5.748814, 27.931642], [4.95537, 4.261156, 30.074581], [3.487358, 1.728696, 30.354635], [6.494452, 4.529356, 0.988843], [5.02644, 1.996896, 1.268897], [3.556839, 0.509238, 3.411836], [6.492642, 3.301706, 3.381211], [5.023257, 2.042301, 5.490946], [6.487158, 4.550581, 5.807181], [3.551424, 0.843596, 7.707539], [4.966968, 2.946477, 23.2965], [3.500875, 1.336462, 21.414758], [6.441116, 4.17412, 21.056302], [4.975061, 2.541914, 19.194436], [4.981586, 5.387071, 18.822816], [6.450463, 3.746804, 16.9704], [4.990224, 1.305577, 16.597514], [4.991586, 4.952475, 14.745965], [3.531347, 2.511248, 14.373079], [5.000224, 0.870981, 12.520663], [5.006749, 3.716138, 12.149042], [3.540694, 2.083932, 10.287177], [6.480935, 4.92159, 9.92872], [5.014842, 3.311575, 8.046978], [0.560186, 5.414456, 23.63594], [0.559552, 1.707471, 25.536297], [-0.911647, 4.215751, 25.852533], [6.424268, 2.956346, 27.962268], [0.554771, 5.748814, 27.931642], [-0.91483, 4.261156, 30.074581], [6.422458, 1.728696, 30.354635], [0.624252, 4.529356, 0.988843], [7.96154, 1.996896, 1.268897], [6.491939, 0.509238, 3.411836], [0.622442, 3.301706, 3.381211], [7.958357, 2.042301, 5.490946], [0.616958, 4.550581, 5.807181], [6.486524, 0.843596, 7.707539], [7.902068, 2.946477, 23.2965], [6.435975, 1.336462, 21.414758], [0.570916, 4.17412, 21.056302], [7.910161, 2.541914, 19.194436], [-0.888614, 5.387071, 18.822816], [0.580263, 3.746804, 16.9704], [7.925324, 1.305577, 16.597514], [-0.878614, 4.952475, 14.745965], [6.466447, 2.511248, 14.373079], [7.935324, 0.870981, 12.520663], [-0.863451, 3.716138, 12.149042], [6.475794, 2.083932, 10.287177], [0.610735, 4.92159, 9.92872], [-0.855358, 3.311575, 8.046978]]}}, {"cell": "(10-11) twin boundary with one I", "site": "in place of one Ti, 0.1 Å from site 2, with like sites only 2.94 Å apart, 11 neighbours at 2.79–3.00 Å and the next at 4.03", "energy_from_the_grain_eV": -0.286, "k_mesh": [4, 6, 1], "energy_eV": -215389.01574369284, "stress_GPa": [[1.3456, -0.0245, -0.1089], [-0.0245, -0.7225, 0.2862], [-0.1089, 0.2862, -0.8038]], "total_site_moment_bohr_magnetons": 0.0, "start_made_by": "relaxation in the learned potential PET-MAD", "start_angstrom": {"symbols": ["Ti", "Ti", "Ti", "Ti", "Ti", "Ti", "Ti", "Ti", "Ti", "Ti", "Ti", "Ti", "Ti", "Ti", "Ti", "Ti", "Ti", "Ti", "Ti", "Ti", "Ti", "Ti", "Ti", "Ti", "Ti", "Ti", "Ti", "Ti", "Ti", "Ti", "Ti", "Ti", "Ti", "Ti", "Ti", "Ti", "Ti", "Ti", "Ti", "Ti", "Ti", "Ti", "Ti", "Ti", "Ti", "Ti", "Ti", "Ti", "Ti", "Ti", "Ti", "Ti", "Ti", "Ti", "Ti", "Ti", "Ti", "Ti", "Ti", "Ti", "Ti", "Ti", "Ti", "Ti", "Ti", "Ti", "I", "Ti", "Ti", "Ti", "Ti", "Ti", "Ti", "Ti", "Ti", "Ti", "Ti", "Ti", "Ti", "Ti", "Ti", "Ti", "Ti", "Ti"], "cell": [[8.8053, 0.0, 0.0], [-1.46755, 5.287906, 0.0], [-0.073378, 0.969449, 31.313173]], "positions": [[3.498225, 5.42619, 23.625152], [3.502179, 1.717142, 25.52087], [2.03028, 4.225721, 25.839153], [0.555023, 2.962483, 27.949628], [3.493877, 5.757299, 27.922127], [2.020165, 4.267014, 30.060709], [0.558744, 1.746105, 30.351233], [3.59886, 4.536934, 0.902584], [2.135227, 1.939686, 1.259732], [0.575807, 0.399769, 3.429187], [3.578808, 3.255025, 3.387814], [2.132982, 1.986529, 5.512978], [3.581737, 4.552526, 5.915399], [0.612716, 0.868113, 7.721198], [2.033931, 2.959006, 23.287485], [0.569641, 1.348544, 21.412991], [3.508204, 4.187464, 21.051648], [2.042594, 2.554757, 19.198879], [2.048572, 5.401449, 18.824985], [3.515781, 3.759997, 16.980948], [2.055973, 1.320348, 16.60612], [2.055791, 4.965633, 14.763491], [0.597578, 2.526385, 14.390122], [2.062094, 0.883388, 12.542661], [2.069962, 3.733282, 12.167828], [0.603975, 2.094763, 10.311881], [3.544441, 4.931844, 9.958104], [2.080235, 3.321286, 8.075025], [6.434847, 5.425648, 23.627522], [6.431475, 1.718893, 25.51518], [4.960333, 4.22957, 25.841114], [3.485229, 2.964499, 27.933796], [6.438225, 5.756482, 27.912359], [4.965831, 4.253825, 30.041202], [3.475314, 1.7413, 30.333262], [6.461172, 4.519509, 0.937707], [5.028963, 1.971395, 1.26222], [3.624832, 0.466625, 3.423351], [6.478594, 3.211523, 3.38534], [5.023, 2.018007, 5.512871], [6.451436, 4.540418, 5.87778], [3.541847, 0.860448, 7.746027], [4.970106, 2.959577, 23.286679], [3.503226, 1.348938, 21.413671], [6.443386, 4.188381, 21.051859], [4.977059, 2.55452, 19.198982], [4.982655, 5.40205, 18.824389], [6.452282, 3.75851, 16.981949], [4.990294, 1.321272, 16.605015], [4.992338, 4.96409, 14.764993], [3.530733, 2.526915, 14.385956], [5.001014, 0.882542, 12.548336], [5.007263, 3.732757, 12.168999], [3.538361, 2.092565, 10.327352], [6.486651, 4.933552, 9.959163], [5.0197, 3.312098, 8.095907], [0.56273, 5.427129, 23.629567], [0.562088, 1.71713, 25.529076], [-0.908815, 4.224426, 25.834544], [6.431, 2.964875, 27.929693], [0.558738, 5.755395, 27.899578], [-0.90763, 4.272458, 30.061708], [6.446768, 1.74224, 30.318219], [0.634187, 4.54895, 0.917277], [7.922024, 1.945339, 1.240994], [6.480626, 0.377845, 3.428528], [0.62995, 3.228336, 3.401593], [7.913751, 1.997916, 5.530977], [0.626137, 4.566328, 5.911423], [6.499769, 0.858458, 7.754896], [7.907231, 2.958793, 23.284541], [6.438204, 1.348668, 21.413443], [0.574199, 4.188099, 21.052979], [7.912207, 2.553819, 19.200359], [-0.886826, 5.401245, 18.82549], [0.581322, 3.759575, 16.982969], [7.926506, 1.320203, 16.606995], [-0.878185, 4.965721, 14.764859], [6.467814, 2.52602, 14.38798], [7.93787, 0.883553, 12.546855], [-0.860781, 3.730381, 12.172042], [6.478593, 2.09326, 10.326678], [0.606487, 4.93583, 9.949677], [-0.861046, 3.327273, 8.072111]]}, "relaxed_by_dft_angstrom": {"symbols": ["Ti", "Ti", "Ti", "Ti", "Ti", "Ti", "Ti", "Ti", "Ti", "Ti", "Ti", "Ti", "Ti", "Ti", "Ti", "Ti", "Ti", "Ti", "Ti", "Ti", "Ti", "Ti", "Ti", "Ti", "Ti", "Ti", "Ti", "Ti", "Ti", "Ti", "Ti", "Ti", "Ti", "Ti", "Ti", "Ti", "Ti", "Ti", "Ti", "Ti", "Ti", "Ti", "Ti", "Ti", "Ti", "Ti", "Ti", "Ti", "Ti", "Ti", "Ti", "Ti", "Ti", "Ti", "Ti", "Ti", "Ti", "Ti", "Ti", "Ti", "Ti", "Ti", "Ti", "Ti", "Ti", "Ti", "I", "Ti", "Ti", "Ti", "Ti", "Ti", "Ti", "Ti", "Ti", "Ti", "Ti", "Ti", "Ti", "Ti", "Ti", "Ti", "Ti", "Ti"], "cell": [[8.8053, 0.0, 0.0], [-1.46755, 5.287906, 0.0], [-0.073378, 0.969449, 31.313173]], "positions": [[3.502927, 5.421559, 23.633114], [3.502303, 1.714542, 25.52905], [2.032451, 4.223292, 25.846699], [0.561501, 2.964807, 27.966225], [3.49084, 5.75212, 27.926273], [2.020159, 4.261416, 30.097517], [0.54931, 1.72591, 30.341052], [3.601411, 4.49423, 0.912753], [2.127113, 1.906205, 1.255945], [0.534961, 0.393621, 3.424602], [3.597851, 3.24341, 3.379133], [2.131443, 1.98169, 5.502611], [3.575833, 4.535805, 5.897327], [0.606408, 0.876837, 7.721144], [2.036823, 2.953809, 23.295432], [0.572868, 1.341791, 21.416669], [3.511835, 4.181389, 21.056947], [2.045706, 2.549548, 19.200723], [2.050334, 5.395339, 18.829798], [3.518739, 3.756905, 16.979316], [2.056431, 1.317448, 16.607138], [2.057107, 4.966927, 14.759558], [0.596363, 2.525673, 14.389877], [2.059383, 0.89346, 12.532406], [2.064334, 3.739657, 12.166776], [0.605125, 2.107268, 10.299339], [3.54241, 4.942087, 9.943908], [2.07604, 3.340799, 8.042967], [6.440083, 5.421837, 23.638364], [6.434153, 1.717867, 25.528512], [4.96365, 4.225666, 25.850494], [3.492157, 2.965147, 27.94599], [6.43759, 5.755863, 27.919523], [4.975115, 4.248265, 30.061925], [3.483013, 1.725078, 30.310191], [6.446147, 4.529909, 0.976791], [5.030711, 1.938616, 1.240534], [3.613118, 0.496522, 3.431633], [6.463133, 3.202229, 3.374808], [5.023342, 2.014364, 5.513314], [6.441702, 4.569, 5.831168], [3.542506, 0.869244, 7.753433], [4.973758, 2.954994, 23.296983], [3.507587, 1.343134, 21.419457], [6.446613, 4.181099, 21.059375], [4.980765, 2.549112, 19.201079], [4.986152, 5.395256, 18.829155], [6.454498, 3.756573, 16.980068], [4.991255, 1.316996, 16.607567], [4.991512, 4.966975, 14.759824], [3.531207, 2.526248, 14.383578], [5.001654, 0.888235, 12.533685], [5.005953, 3.734698, 12.167116], [3.534264, 2.106825, 10.31509], [6.478064, 4.94574, 9.956193], [5.026747, 3.321407, 8.073486], [0.56561, 5.422885, 23.635144], [0.56829, 1.717411, 25.539736], [-0.90232, 4.222696, 25.847156], [6.43666, 2.965071, 27.949141], [0.558405, 5.754143, 27.925461], [-0.916023, 4.275659, 30.090783], [6.435023, 1.718238, 30.306151], [0.647059, 4.557012, 0.940098], [7.921329, 1.947329, 1.217171], [6.469634, 0.420415, 3.439338], [0.652737, 3.228262, 3.389142], [7.919202, 2.035235, 5.538609], [0.634726, 4.584561, 5.878196], [6.495988, 0.857805, 7.751799], [7.911347, 2.953127, 23.295477], [6.442494, 1.342914, 21.419308], [0.577576, 4.180662, 21.058232], [7.915211, 2.549416, 19.200858], [-0.885141, 5.395053, 18.82893], [0.583449, 3.757385, 16.981312], [7.927561, 1.316534, 16.606413], [-0.875923, 4.965656, 14.758072], [6.464248, 2.527141, 14.386085], [7.936226, 0.89185, 12.540538], [-0.862117, 3.736018, 12.163353], [6.474436, 2.109364, 10.309418], [0.608179, 4.939934, 9.942057], [-0.873835, 3.357641, 8.056353]]}}, {"cell": "(10-11) twin boundary with one I", "site": "in place of one Ti, 0.0 Å from site 8, with like sites only 2.88 Å apart, 12 neighbours at 2.85–3.11 Å and the next at 4.12", "energy_from_the_grain_eV": -0.114, "k_mesh": [4, 6, 1], "energy_eV": -215388.84125337895, "stress_GPa": [[1.832, -0.0304, -0.0341], [-0.0304, -0.7779, 0.272], [-0.0341, 0.272, -0.894]], "total_site_moment_bohr_magnetons": 0.0, "start_made_by": "relaxation in the learned potential PET-MAD", "start_angstrom": {"symbols": ["Ti", "Ti", "Ti", "Ti", "Ti", "Ti", "Ti", "Ti", "Ti", "Ti", "Ti", "Ti", "Ti", "Ti", "Ti", "Ti", "Ti", "Ti", "Ti", "Ti", "Ti", "Ti", "Ti", "Ti", "Ti", "Ti", "Ti", "Ti", "Ti", "Ti", "Ti", "Ti", "Ti", "Ti", "Ti", "Ti", "Ti", "Ti", "Ti", "Ti", "Ti", "Ti", "Ti", "Ti", "Ti", "Ti", "Ti", "Ti", "Ti", "Ti", "Ti", "Ti", "Ti", "Ti", "Ti", "Ti", "Ti", "Ti", "Ti", "Ti", "Ti", "Ti", "Ti", "Ti", "Ti", "Ti", "Ti", "Ti", "Ti", "Ti", "I", "Ti", "Ti", "Ti", "Ti", "Ti", "Ti", "Ti", "Ti", "Ti", "Ti", "Ti", "Ti", "Ti"], "cell": [[8.8053, 0.0, 0.0], [-1.46755, 5.287906, 0.0], [-0.073378, 0.969449, 31.313173]], "positions": [[3.482803, 5.351791, 23.662209], [3.493049, 1.744336, 25.529803], [2.036879, 4.276759, 25.930708], [0.541303, 2.983574, 27.972525], [3.510907, 5.771492, 27.977338], [2.016397, 4.269745, 30.080519], [0.548413, 1.748727, 30.378779], [3.558502, 4.539492, 1.000038], [2.089317, 2.008405, 1.286122], [0.624319, 0.517991, 3.425138], [3.553226, 3.311849, 3.393466], [2.087932, 2.046168, 5.498575], [3.552233, 4.554317, 5.814384], [0.617076, 0.844934, 7.712222], [2.073596, 2.918546, 23.339872], [0.595889, 1.337205, 21.363233], [3.516869, 4.138161, 21.078821], [2.050507, 2.529916, 19.182297], [2.070172, 5.373926, 18.832453], [3.522376, 3.733394, 16.958928], [2.059087, 1.295674, 16.589435], [2.062956, 4.945845, 14.738059], [0.603257, 2.504094, 14.365372], [2.069569, 0.865399, 12.516155], [2.074902, 3.711324, 12.144962], [0.608051, 2.081304, 10.287621], [3.546446, 4.920245, 9.927491], [2.081175, 3.311949, 8.049994], [6.392747, 5.426285, 23.647946], [6.377424, 1.691651, 25.599379], [4.938342, 4.244042, 25.892996], [3.484136, 2.956834, 27.984557], [6.435282, 5.781015, 27.938375], [4.958726, 4.27761, 30.087096], [3.48534, 1.747527, 30.389365], [6.494435, 4.541644, 1.007949], [5.027494, 2.008815, 1.288438], [3.559329, 0.517468, 3.422258], [6.488377, 3.312151, 3.397827], [5.022589, 2.046156, 5.499064], [6.487949, 4.554099, 5.81801], [3.551937, 0.844801, 7.711347], [4.947123, 2.902926, 23.335241], [3.50334, 1.304938, 21.429457], [6.449494, 4.213814, 21.019369], [4.996109, 2.533209, 19.187382], [4.978816, 5.363595, 18.82242], [6.456385, 3.735025, 16.948504], [4.998361, 1.295704, 16.591727], [4.993908, 4.943513, 14.735268], [3.535389, 2.502895, 14.36724], [5.002531, 0.86569, 12.513706], [5.007928, 3.71189, 12.142294], [3.542185, 2.081592, 10.285294], [6.482214, 4.920304, 9.928465], [5.015679, 3.311911, 8.051061], [0.612427, 5.425963, 23.650999], [0.605816, 1.66215, 25.57792], [-0.914384, 4.230925, 25.887612], [6.420282, 2.993025, 27.983809], [0.519735, 5.769112, 27.955374], [-0.921825, 4.281129, 30.102425], [6.424302, 1.748115, 30.382709], [0.622601, 4.539023, 1.002463], [7.960819, 2.00997, 1.291815], [6.49294, 0.517137, 3.42442], [0.619095, 3.313108, 3.396132], [7.957989, 2.045699, 5.499012], [0.617174, 4.554508, 5.816002], [6.486433, 0.845358, 7.711834], [7.900293, 2.96924, 23.273393], [6.425573, 1.29924, 21.371779], [0.589519, 4.19125, 20.989665], [7.917379, 2.50112, 19.137114], [-0.878995, 5.362786, 18.817239], [0.595988, 3.742599, 16.962345], [7.929331, 1.294392, 16.567658], [-0.870721, 4.942549, 14.738071], [6.466131, 2.502292, 14.360885], [7.939619, 0.864984, 12.518274], [-0.860684, 3.711692, 12.143468], [6.478373, 2.08126, 10.28732], [0.612436, 4.919733, 9.928263], [-0.853934, 3.311822, 8.051417]]}, "relaxed_by_dft_angstrom": {"symbols": ["Ti", "Ti", "Ti", "Ti", "Ti", "Ti", "Ti", "Ti", "Ti", "Ti", "Ti", "Ti", "Ti", "Ti", "Ti", "Ti", "Ti", "Ti", "Ti", "Ti", "Ti", "Ti", "Ti", "Ti", "Ti", "Ti", "Ti", "Ti", "Ti", "Ti", "Ti", "Ti", "Ti", "Ti", "Ti", "Ti", "Ti", "Ti", "Ti", "Ti", "Ti", "Ti", "Ti", "Ti", "Ti", "Ti", "Ti", "Ti", "Ti", "Ti", "Ti", "Ti", "Ti", "Ti", "Ti", "Ti", "Ti", "Ti", "Ti", "Ti", "Ti", "Ti", "Ti", "Ti", "Ti", "Ti", "Ti", "Ti", "Ti", "Ti", "I", "Ti", "Ti", "Ti", "Ti", "Ti", "Ti", "Ti", "Ti", "Ti", "Ti", "Ti", "Ti", "Ti"], "cell": [[8.8053, 0.0, 0.0], [-1.46755, 5.287906, 0.0], [-0.073378, 0.969449, 31.313173]], "positions": [[3.49063, 5.329057, 23.697296], [3.494132, 1.704991, 25.571351], [2.035254, 4.251181, 25.924125], [0.540674, 2.983077, 27.96108], [3.493481, 5.747471, 27.998541], [2.014635, 4.270944, 30.09227], [0.546101, 1.746501, 30.36653], [3.557909, 4.540281, 1.001979], [2.083672, 2.012783, 1.284189], [0.618926, 0.524714, 3.425095], [3.553868, 3.316825, 3.392626], [2.085528, 2.054585, 5.495226], [3.54912, 4.561508, 5.813412], [0.613103, 0.853803, 7.707079], [2.061411, 2.905513, 23.358578], [0.599191, 1.333299, 21.348606], [3.530457, 4.139679, 21.086049], [2.047973, 2.531459, 19.169571], [2.083031, 5.387251, 18.829066], [3.52233, 3.727537, 16.955903], [2.065002, 1.291307, 16.582826], [2.068127, 4.949129, 14.729759], [0.606555, 2.50518, 14.363569], [2.069978, 0.871128, 12.511893], [2.072647, 3.716606, 12.140663], [0.60607, 2.088711, 10.283094], [3.543975, 4.928613, 9.923095], [2.077701, 3.319945, 8.04791], [6.331357, 5.449721, 23.650341], [6.386527, 1.663738, 25.638425], [4.925098, 4.228632, 25.890699], [3.488167, 2.961028, 27.989303], [6.429904, 5.752628, 27.954618], [4.958145, 4.275052, 30.095979], [3.485259, 1.745391, 30.387873], [6.494623, 4.543533, 1.007017], [5.025818, 2.011227, 1.285797], [3.553631, 0.523726, 3.418879], [6.488674, 3.317326, 3.394218], [5.018731, 2.054437, 5.494979], [6.483967, 4.560821, 5.815333], [3.548089, 0.853223, 7.707998], [4.979828, 2.859571, 23.357004], [3.495035, 1.289707, 21.445081], [6.465796, 4.206569, 21.024404], [5.013673, 2.529321, 19.185955], [4.986641, 5.361018, 18.804263], [6.465389, 3.745536, 16.941239], [5.00417, 1.288362, 16.593554], [4.998561, 4.949279, 14.734856], [3.539437, 2.506184, 14.361169], [5.003256, 0.871418, 12.508124], [5.008158, 3.719482, 12.141145], [3.541889, 2.090023, 10.283337], [6.478827, 4.928128, 9.925486], [5.012516, 3.320375, 8.047704], [0.627683, 5.430941, 23.655711], [0.595911, 1.627253, 25.595739], [-0.914026, 4.223097, 25.883643], [6.423351, 2.982032, 27.981802], [0.528562, 5.756483, 27.981852], [-0.92253, 4.275033, 30.10291], [6.420633, 1.745441, 30.37958], [0.618756, 4.542581, 1.002049], [7.959311, 2.01436, 1.288958], [6.487645, 0.523824, 3.421606], [0.618962, 3.317637, 3.392577], [7.954425, 2.054415, 5.495428], [0.614391, 4.561243, 5.814016], [6.483831, 0.854416, 7.707981], [7.902395, 2.980342, 23.269883], [6.419115, 1.310682, 21.337644], [0.595576, 4.186924, 20.993537], [7.918372, 2.52031, 19.132908], [-0.868137, 5.373184, 18.797944], [0.604577, 3.74355, 16.956659], [7.936913, 1.302665, 16.566135], [-0.868952, 4.943948, 14.73245], [6.465199, 2.505858, 14.358726], [7.941438, 0.872809, 12.514196], [-0.861248, 3.717865, 12.138941], [6.476009, 2.089132, 10.285316], [0.610571, 4.928343, 9.924862], [-0.85689, 3.320946, 8.048755]]}}, {"cell": "(10-11) twin boundary with one I", "site": "in place of one Ti, 0.0 Å from site 8, with like sites only 2.86 Å apart, 12 neighbours at 2.88–2.97 Å and the next at 4.14", "energy_from_the_grain_eV": -0.024, "k_mesh": [4, 6, 1], "energy_eV": -215388.75440195992, "stress_GPa": [[1.6425, -0.0318, -0.0544], [-0.0318, -0.7117, 0.1497], [-0.0544, 0.1497, -0.7481]], "total_site_moment_bohr_magnetons": 0.0, "start_made_by": "relaxation in the learned potential PET-MAD", "start_angstrom": {"symbols": ["Ti", "Ti", "Ti", "Ti", "Ti", "Ti", "Ti", "Ti", "Ti", "Ti", "Ti", "Ti", "Ti", "Ti", "Ti", "Ti", "Ti", "Ti", "Ti", "Ti", "Ti", "Ti", "Ti", "Ti", "Ti", "Ti", "Ti", "Ti", "Ti", "Ti", "Ti", "Ti", "Ti", "Ti", "Ti", "Ti", "Ti", "Ti", "Ti", "Ti", "Ti", "Ti", "Ti", "Ti", "Ti", "Ti", "Ti", "Ti", "Ti", "Ti", "Ti", "Ti", "Ti", "Ti", "Ti", "Ti", "Ti", "Ti", "Ti", "Ti", "Ti", "Ti", "Ti", "Ti", "Ti", "Ti", "Ti", "Ti", "Ti", "Ti", "Ti", "I", "Ti", "Ti", "Ti", "Ti", "Ti", "Ti", "Ti", "Ti", "Ti", "Ti", "Ti", "Ti"], "cell": [[8.8053, 0.0, 0.0], [-1.46755, 5.287906, 0.0], [-0.073378, 0.969449, 31.313173]], "positions": [[3.485865, 5.414614, 23.697575], [3.501546, 1.724301, 25.560686], [2.016912, 4.234994, 25.854245], [0.549339, 2.97203, 27.975622], [3.489843, 5.76006, 27.957326], [2.021383, 4.269906, 30.090037], [0.555997, 1.741206, 30.369565], [3.560692, 4.535542, 1.0055], [2.093738, 2.003, 1.285301], [0.626929, 0.510556, 3.423502], [3.555471, 3.304132, 3.395329], [2.090027, 2.037514, 5.500852], [3.55451, 4.545563, 5.815953], [0.618692, 0.834959, 7.713421], [2.042477, 2.994734, 23.290738], [0.606777, 1.378901, 21.402894], [3.462892, 4.178712, 21.037964], [2.042602, 2.52332, 19.194736], [2.034365, 5.346257, 18.763156], [3.538177, 3.7246, 16.956023], [2.054972, 1.291484, 16.57498], [2.059841, 4.93204, 14.740343], [0.596766, 2.48879, 14.359736], [2.069321, 0.851519, 12.519222], [2.075175, 3.699962, 12.145024], [0.608059, 2.06986, 10.289831], [3.549629, 4.908463, 9.931505], [2.083157, 3.301435, 8.053224], [6.434924, 5.391541, 23.671432], [6.431761, 1.757351, 25.593528], [4.957308, 4.25546, 25.861335], [3.489938, 2.972967, 27.979448], [6.427714, 5.770616, 27.97526], [4.953944, 4.272971, 30.094464], [3.490143, 1.73955, 30.371553], [6.497579, 4.535631, 1.002535], [5.027607, 2.003204, 1.288172], [3.560929, 0.510493, 3.423439], [6.491393, 3.304943, 3.394937], [5.025322, 2.037267, 5.499528], [6.489785, 4.545757, 5.816598], [3.554442, 0.834532, 7.713911], [4.944749, 2.962663, 23.358743], [3.459602, 1.374593, 21.392064], [6.473216, 4.192784, 21.040552], [4.93267, 2.569074, 19.180836], [4.983191, 5.356231, 18.784956], [6.451395, 3.707265, 16.982829], [4.993065, 1.278135, 16.595603], [4.998924, 4.930935, 14.743615], [3.5373, 2.491325, 14.361863], [5.005853, 0.851373, 12.52086], [5.012567, 3.698406, 12.149272], [3.54435, 2.069072, 10.29007], [6.483277, 4.908219, 9.92951], [5.017071, 3.301768, 8.051024], [0.564384, 5.460132, 23.631592], [0.543524, 1.73214, 25.545319], [-0.906598, 4.250797, 25.859721], [6.420569, 2.979877, 27.98999], [0.559097, 5.768583, 27.951446], [-0.910729, 4.271704, 30.092141], [6.421245, 1.741819, 30.378691], [0.626461, 4.535482, 1.004173], [7.964901, 2.003614, 1.288007], [6.4964, 0.510435, 3.422403], [0.621608, 3.30468, 3.395053], [7.960078, 2.037408, 5.499175], [0.619361, 4.545644, 5.816519], [6.488314, 0.834705, 7.712683], [7.925758, 3.008195, 23.336231], [6.440981, 1.348476, 21.432888], [0.593898, 4.236127, 21.037165], [7.961609, 2.541884, 19.167555], [-0.866462, 5.351019, 18.797796], [0.571809, 3.719784, 16.939081], [7.937535, 1.268375, 16.59514], [-0.877715, 4.928637, 14.738384], [6.471365, 2.490503, 14.375282], [7.93561, 0.852451, 12.516467], [-0.862829, 3.698254, 12.145417], [6.478549, 2.069984, 10.286336], [0.613052, 4.908666, 9.929742], [-0.852461, 3.301906, 8.051339]]}, "relaxed_by_dft_angstrom": {"symbols": ["Ti", "Ti", "Ti", "Ti", "Ti", "Ti", "Ti", "Ti", "Ti", "Ti", "Ti", "Ti", "Ti", "Ti", "Ti", "Ti", "Ti", "Ti", "Ti", "Ti", "Ti", "Ti", "Ti", "Ti", "Ti", "Ti", "Ti", "Ti", "Ti", "Ti", "Ti", "Ti", "Ti", "Ti", "Ti", "Ti", "Ti", "Ti", "Ti", "Ti", "Ti", "Ti", "Ti", "Ti", "Ti", "Ti", "Ti", "Ti", "Ti", "Ti", "Ti", "Ti", "Ti", "Ti", "Ti", "Ti", "Ti", "Ti", "Ti", "Ti", "Ti", "Ti", "Ti", "Ti", "Ti", "Ti", "Ti", "Ti", "Ti", "Ti", "Ti", "I", "Ti", "Ti", "Ti", "Ti", "Ti", "Ti", "Ti", "Ti", "Ti", "Ti", "Ti", "Ti"], "cell": [[8.8053, 0.0, 0.0], [-1.46755, 5.287906, 0.0], [-0.073378, 0.969449, 31.313173]], "positions": [[3.491364, 5.409601, 23.694986], [3.500968, 1.732499, 25.561936], [2.010381, 4.226874, 25.858672], [0.550274, 2.978756, 27.961932], [3.486059, 5.763433, 27.959572], [2.018746, 4.268531, 30.091589], [0.552307, 1.741132, 30.364834], [3.559598, 4.537501, 1.005463], [2.090823, 2.00548, 1.282074], [0.621723, 0.514502, 3.421521], [3.558826, 3.30669, 3.393423], [2.088541, 2.042756, 5.49723], [3.552005, 4.548873, 5.816279], [0.615827, 0.840367, 7.711638], [2.05322, 3.009806, 23.270854], [0.581455, 1.395989, 21.414508], [3.45781, 4.170537, 21.02206], [2.047218, 2.523142, 19.189692], [2.036056, 5.353647, 18.760571], [3.538774, 3.71767, 16.954815], [2.055149, 1.286585, 16.589597], [2.06092, 4.925376, 14.748816], [0.597182, 2.486803, 14.363896], [2.068132, 0.85517, 12.51591], [2.0725, 3.700966, 12.150183], [0.607643, 2.07267, 10.290804], [3.546966, 4.912654, 9.930801], [2.080313, 3.307386, 8.050951], [6.423759, 5.402854, 23.671261], [6.431227, 1.723264, 25.614404], [4.952409, 4.230136, 25.880202], [3.489372, 2.972305, 27.979782], [6.420669, 5.763477, 27.966362], [4.953807, 4.27077, 30.092776], [3.489122, 1.737621, 30.372827], [6.497955, 4.538543, 1.002217], [5.025977, 2.005622, 1.283998], [3.557357, 0.515189, 3.420618], [6.494825, 3.306827, 3.391675], [5.02318, 2.043034, 5.496489], [6.48723, 4.548934, 5.815095], [3.551971, 0.840005, 7.711735], [4.951102, 2.953655, 23.374356], [3.473365, 1.371434, 21.39725], [6.519307, 4.186244, 21.036997], [4.946346, 2.551719, 19.193375], [4.987741, 5.352231, 18.784992], [6.455104, 3.709262, 16.977111], [4.997015, 1.266692, 16.614407], [4.996293, 4.931235, 14.743692], [3.538536, 2.489772, 14.367804], [5.007193, 0.851428, 12.518797], [5.009321, 3.696211, 12.150843], [3.540485, 2.073681, 10.290205], [6.480418, 4.914724, 9.930835], [5.015306, 3.307669, 8.050948], [0.556085, 5.455822, 23.632655], [0.539636, 1.742894, 25.535054], [-0.908088, 4.254794, 25.869581], [6.426999, 2.969877, 27.99308], [0.556271, 5.775482, 27.953114], [-0.911141, 4.27089, 30.088938], [6.420763, 1.738567, 30.377921], [0.624818, 4.537907, 1.001728], [7.963611, 2.005842, 1.280638], [6.493209, 0.514532, 3.418786], [0.624361, 3.306878, 3.391465], [7.958314, 2.043458, 5.497244], [0.61762, 4.548202, 5.816965], [6.486578, 0.839888, 7.710621], [7.92746, 2.994743, 23.355769], [6.442052, 1.334128, 21.431042], [0.593867, 4.253183, 21.005025], [7.952766, 2.525979, 19.162812], [-0.844466, 5.355726, 18.797732], [0.57908, 3.727812, 16.939215], [7.940163, 1.252429, 16.596217], [-0.870682, 4.926169, 14.738482], [6.467879, 2.491013, 14.373118], [7.932153, 0.852962, 12.521107], [-0.863516, 3.699696, 12.146165], [6.475989, 2.07539, 10.28615], [0.611691, 4.912284, 9.92977], [-0.856156, 3.307383, 8.051903]]}}, {"cell": "clean Σ7(0001) twist boundary", "k_mesh": [5, 5, 1], "energy_eV": -210364.32520815844, "stress_GPa": [[0.4088, 0.0046, 0.0438], [0.0046, 0.4026, -0.0083], [0.0438, -0.0083, -0.0734]], "total_site_moment_bohr_magnetons": 0.0, "start_made_by": "relaxation in the learned potential PET-MAD", "start_angstrom": {"symbols": ["Ti", "Ti", "Ti", "Ti", "Ti", "Ti", "Ti", "Ti", "Ti", "Ti", "Ti", "Ti", "Ti", "Ti", "Ti", "Ti", "Ti", "Ti", "Ti", "Ti", "Ti", "Ti", "Ti", "Ti", "Ti", "Ti", "Ti", "Ti", "Ti", "Ti", "Ti", "Ti", "Ti", "Ti", "Ti", "Ti", "Ti", "Ti", "Ti", "Ti", "Ti", "Ti", "Ti", "Ti", "Ti", "Ti", "Ti", "Ti", "Ti", "Ti", "Ti", "Ti", "Ti", "Ti", "Ti", "Ti", "Ti", "Ti", "Ti", "Ti", "Ti", "Ti", "Ti", "Ti", "Ti", "Ti", "Ti", "Ti", "Ti", "Ti", "Ti", "Ti", "Ti", "Ti", "Ti", "Ti", "Ti", "Ti", "Ti", "Ti", "Ti", "Ti", "Ti", "Ti"], "cell": [[7.33775, 2.541871, 0.0], [1.46755, 7.625613, 0.0], [-0.807153, 4.109358, 27.962689]], "positions": [[0.026623, 4.550749, 22.176398], [5.825414, 6.242931, 24.492771], [1.443164, 7.153359, 22.154396], [-0.039264, 6.23098, 24.472934], [2.839313, 9.519885, 22.172895], [1.373653, 8.772107, 24.494245], [2.772875, 4.527202, 22.146873], [2.87773, 11.276286, 24.491378], [4.385766, 6.988224, 22.151148], [2.867953, 6.221687, 24.470263], [5.801226, 9.612466, 22.259482], [4.328165, 8.735731, 24.47146], [7.204472, 12.22364, 22.175711], [5.783534, 11.327519, 24.471704], [-0.05712, 4.52746, 26.816563], [8.087363, 9.731562, 1.180415], [1.414667, 7.071048, 26.822029], [0.752149, 2.10999, 1.174958], [2.874695, 9.606024, 26.821847], [2.220345, 4.650887, 1.187647], [4.339095, 12.153985, 26.8162], [3.68633, 7.198532, 1.180938], [4.343913, 7.060491, 26.81604], [3.691148, 2.105037, 1.180778], [5.809898, 9.608135, 26.809331], [5.155548, 4.652999, 1.175131], [7.278094, 12.149033, 26.82202], [6.615577, 7.187975, 1.174949], [2.20483, 8.016091, 3.504207], [8.003621, 9.708273, 5.82058], [2.246709, 2.931503, 3.525274], [0.825771, 2.035382, 5.821267], [3.702078, 5.523291, 3.525518], [2.229017, 4.646557, 5.737496], [5.16229, 8.037336, 3.526715], [3.644477, 7.270799, 5.84583], [5.152513, 2.982736, 3.5056], [5.257368, 9.73182, 5.850105], [6.65659, 5.486916, 3.502733], [5.19093, 4.739137, 5.824083], [8.069507, 8.028043, 3.524044], [6.587079, 7.105664, 5.842582], [1.187914, 5.883676, 19.805427], [6.852117, 8.249996, 17.506863], [4.00826, 4.930708, 19.802612], [2.271343, 4.645324, 17.484077], [0.864103, 8.848567, 19.831449], [6.462654, 11.196822, 17.506618], [3.422934, 7.851151, 19.801925], [1.804136, 7.528878, 17.486944], [6.150036, 6.64869, 19.827175], [4.536603, 6.490963, 17.485551], [3.073543, 10.793614, 19.823926], [-0.062819, 2.831692, 17.508059], [5.809677, 9.610839, 19.71884], [4.107738, 9.386911, 17.505388], [1.18703, 5.976793, 15.156475], [6.843214, 8.282229, 12.840503], [3.912207, 4.888755, 15.156302], [2.230226, 4.648986, 12.827987], [8.110665, 11.428146, 15.162122], [6.428339, 11.178031, 12.840684], [3.492051, 7.798444, 15.161759], [1.814521, 7.558761, 12.834696], [6.215722, 6.700261, 15.162282], [4.538192, 6.460579, 12.835219], [1.601905, 3.080992, 15.156294], [-0.080422, 2.830876, 12.834856], [5.800017, 9.610037, 15.168991], [4.118037, 9.370268, 12.840676], [1.178126, 6.009026, 10.490115], [6.842329, 8.375347, 8.191551], [3.922505, 4.872112, 10.49159], [2.220566, 4.648183, 8.278138], [8.093062, 11.42733, 10.488919], [4.9567, 3.465408, 8.173052], [3.493641, 7.768059, 10.511427], [1.880207, 7.610332, 8.169803], [6.226108, 6.730145, 10.510034], [4.607309, 6.407872, 8.195053], [1.567589, 3.0622, 10.49036], [7.16614, 5.410455, 8.165529], [5.7589, 9.613698, 10.512901], [4.021983, 9.328314, 8.194366]]}, "relaxed_by_dft_angstrom": {"symbols": ["Ti", "Ti", "Ti", "Ti", "Ti", "Ti", "Ti", "Ti", "Ti", "Ti", "Ti", "Ti", "Ti", "Ti", "Ti", "Ti", "Ti", "Ti", "Ti", "Ti", "Ti", "Ti", "Ti", "Ti", "Ti", "Ti", "Ti", "Ti", "Ti", "Ti", "Ti", "Ti", "Ti", "Ti", "Ti", "Ti", "Ti", "Ti", "Ti", "Ti", "Ti", "Ti", "Ti", "Ti", "Ti", "Ti", "Ti", "Ti", "Ti", "Ti", "Ti", "Ti", "Ti", "Ti", "Ti", "Ti", "Ti", "Ti", "Ti", "Ti", "Ti", "Ti", "Ti", "Ti", "Ti", "Ti", "Ti", "Ti", "Ti", "Ti", "Ti", "Ti", "Ti", "Ti", "Ti", "Ti", "Ti", "Ti", "Ti", "Ti", "Ti", "Ti", "Ti", "Ti"], "cell": [[7.33775, 2.541871, 0.0], [1.46755, 7.625613, 0.0], [-0.807153, 4.109358, 27.962689]], "positions": [[0.007538, 4.531087, 22.194856], [5.830472, 6.239214, 24.503041], [1.451933, 7.139139, 22.212168], [-0.025719, 6.205534, 24.46635], [2.840224, 9.545436, 22.193443], [1.378052, 8.770845, 24.504069], [2.784829, 4.533236, 22.210653], [2.882158, 11.272352, 24.502992], [4.376082, 6.989799, 22.211891], [2.869798, 6.218972, 24.490351], [5.806058, 9.609981, 22.290383], [4.308313, 8.737464, 24.465899], [7.233891, 12.211301, 22.194242], [5.804477, 11.345759, 24.466899], [-0.050602, 4.526741, 26.825124], [8.080845, 9.732282, 1.171854], [1.408092, 7.073894, 26.839852], [0.749481, 2.105907, 1.159146], [2.868053, 9.599207, 26.83786], [2.221505, 4.652288, 1.194995], [4.342495, 12.149384, 26.834923], [3.684075, 7.195319, 1.170644], [4.346168, 7.063703, 26.826334], [3.687748, 2.109639, 1.162055], [5.808738, 9.606734, 26.801983], [5.16219, 4.659815, 1.159118], [7.280762, 12.153115, 26.837832], [6.622151, 7.185128, 1.157126], [2.199771, 8.019809, 3.493937], [8.022705, 9.727936, 5.802122], [2.225766, 2.913264, 3.530079], [0.796352, 2.047722, 5.802736], [3.72193, 5.521559, 3.531079], [2.224185, 4.649041, 5.706595], [5.160445, 8.040051, 3.506627], [3.654161, 7.269223, 5.785087], [5.148085, 2.986671, 3.493986], [5.245414, 9.725786, 5.786325], [6.652191, 5.488178, 3.492909], [5.190019, 4.713587, 5.803535], [8.055962, 8.053489, 3.530628], [6.578311, 7.119883, 5.78481], [1.196551, 5.907739, 19.784879], [6.871194, 8.244237, 17.512423], [3.976363, 4.930169, 19.78408], [2.26679, 4.645786, 17.474254], [0.855242, 8.858607, 19.767669], [6.449977, 11.221532, 17.511423], [3.433357, 7.825809, 19.783466], [1.798564, 7.526868, 17.47533], [6.159613, 6.646559, 19.766432], [4.530526, 6.489388, 17.475281], [3.060123, 10.783664, 19.766154], [-0.06554, 2.829856, 17.487971], [5.804268, 9.610326, 19.68794], [4.085717, 9.368309, 17.511972], [1.190667, 5.967999, 15.140462], [6.839576, 8.291023, 12.856516], [3.911244, 4.893536, 15.140491], [2.229669, 4.650717, 12.820639], [8.1058, 11.425136, 15.143399], [6.421177, 11.177827, 12.858508], [3.485732, 7.800195, 15.153199], [1.815423, 7.554941, 12.844989], [6.21482, 6.704081, 15.151989], [4.544511, 6.458828, 12.843779], [1.609066, 3.081195, 15.13847], [-0.075557, 2.833887, 12.853579], [5.800575, 9.608305, 15.176339], [4.118999, 9.365486, 12.856487], [1.159049, 6.014785, 10.484555], [6.833692, 8.351283, 8.212099], [3.944527, 4.890713, 10.485006], [2.225975, 4.648697, 8.309038], [8.095783, 11.429166, 10.509007], [4.970121, 3.475358, 8.230824], [3.499718, 7.769634, 10.521697], [1.87063, 7.612464, 8.230546], [6.23168, 6.732154, 10.521648], [4.596886, 6.433213, 8.213512], [1.580266, 3.03749, 10.485555], [7.175001, 5.400415, 8.229309], [5.763454, 9.613237, 10.522724], [4.05388, 9.328853, 8.212898]]}}, {"cell": "Σ7(0001) twist boundary with one I", "site": "in place of one Ti, 0.2 Å from site 3, with like sites only 2.95 Å apart, 12 neighbours at 2.81–3.04 Å and the next at 4.06", "energy_from_the_grain_eV": -0.555, "k_mesh": [5, 5, 1], "energy_eV": -215387.46336724915, "stress_GPa": [[0.1898, 0.0266, -0.3498], [0.0266, 0.1418, 0.04], [-0.3498, 0.04, -0.4705]], "total_site_moment_bohr_magnetons": 0.0, "start_made_by": "relaxation in the learned potential PET-MAD", "start_angstrom": {"symbols": ["Ti", "Ti", "Ti", "Ti", "Ti", "Ti", "Ti", "Ti", "Ti", "Ti", "Ti", "Ti", "Ti", "Ti", "Ti", "Ti", "Ti", "Ti", "Ti", "Ti", "Ti", "Ti", "Ti", "Ti", "Ti", "Ti", "Ti", "Ti", "Ti", "Ti", "Ti", "Ti", "Ti", "Ti", "Ti", "Ti", "Ti", "Ti", "Ti", "Ti", "Ti", "Ti", "Ti", "Ti", "Ti", "Ti", "Ti", "Ti", "I", "Ti", "Ti", "Ti", "Ti", "Ti", "Ti", "Ti", "Ti", "Ti", "Ti", "Ti", "Ti", "Ti", "Ti", "Ti", "Ti", "Ti", "Ti", "Ti", "Ti", "Ti", "Ti", "Ti", "Ti", "Ti", "Ti", "Ti", "Ti", "Ti", "Ti", "Ti", "Ti", "Ti", "Ti", "Ti"], "cell": [[7.33775, 2.541871, 0.0], [1.46755, 7.625613, 0.0], [-0.807153, 4.109358, 27.962689]], "positions": [[0.070126, 4.536037, 22.155414], [5.936385, 6.227224, 24.531851], [1.515967, 7.095695, 22.241913], [0.072707, 6.178722, 24.499909], [2.940908, 9.580959, 22.297353], [1.449188, 8.743209, 24.493801], [2.863789, 4.451978, 22.294909], [2.952866, 11.279942, 24.544388], [4.502994, 7.032547, 22.319013], [2.958938, 6.231631, 24.493799], [5.999066, 9.659032, 22.359668], [4.407767, 8.764431, 24.489756], [7.306739, 12.272253, 22.153066], [5.914185, 11.367369, 24.500552], [0.026657, 4.526537, 26.859865], [8.141715, 9.730981, 1.190881], [1.48884, 7.069578, 26.858883], [0.814277, 2.107883, 1.180069], [2.941462, 9.591143, 26.865297], [2.287774, 4.651803, 1.211555], [4.424651, 12.150345, 26.859935], [3.751243, 7.191771, 1.191848], [4.427258, 7.061187, 26.853169], [3.750717, 2.109334, 1.178681], [5.885556, 9.608676, 26.828148], [5.226459, 4.65442, 1.177279], [7.367996, 12.148256, 26.856962], [6.685011, 7.184616, 1.173685], [2.248298, 8.013473, 3.507925], [8.053733, 9.711783, 5.79845], [2.2742, 2.910239, 3.541524], [0.828022, 2.047997, 5.808621], [3.777636, 5.520224, 3.54884], [2.270496, 4.642604, 5.714111], [5.207369, 8.039433, 3.519295], [3.688661, 7.271699, 5.798106], [5.193712, 2.980422, 3.512278], [5.275524, 9.717029, 5.80982], [6.697763, 5.480466, 3.501145], [5.233946, 4.70018, 5.822788], [8.109473, 8.045787, 3.538035], [6.622951, 7.116409, 5.771551], [1.065523, 5.878985, 19.732473], [6.806615, 8.280364, 17.465467], [3.852587, 4.888566, 19.800148], [2.156501, 4.60032, 17.445199], [0.688894, 8.900266, 19.689312], [6.34349, 11.213068, 17.525784], [3.363524, 7.824378, 19.836496], [1.709996, 7.532074, 17.428318], [6.13707, 6.665505, 19.734558], [4.446179, 6.455015, 17.432334], [2.946872, 10.822501, 19.789485], [-0.175348, 2.868053, 17.446437], [5.759381, 9.620033, 19.745459], [4.020294, 9.36879, 17.482627], [1.12577, 5.971626, 15.11494], [6.782127, 8.295118, 12.839056], [3.843895, 4.898061, 15.129973], [2.169687, 4.647829, 12.808087], [8.021382, 11.419402, 15.129824], [6.36223, 11.180985, 12.852719], [3.413064, 7.805485, 15.170723], [1.757437, 7.55889, 12.831809], [6.134494, 6.718269, 15.125617], [4.481727, 6.462893, 12.832418], [1.533113, 3.067246, 15.121976], [-0.137767, 2.835836, 12.840038], [5.717552, 9.62315, 15.166225], [4.058431, 9.364439, 12.843395], [1.112947, 6.021959, 10.475891], [6.796725, 8.350894, 8.201776], [3.895293, 4.893777, 10.483822], [2.187311, 4.653541, 8.307156], [8.055117, 11.432375, 10.50433], [4.934709, 3.482357, 8.252747], [3.456246, 7.772118, 10.51782], [1.848295, 7.621199, 8.228901], [6.19114, 6.733458, 10.511544], [4.569422, 6.424561, 8.223439], [1.537259, 3.041613, 10.481496], [7.148912, 5.397759, 8.214964], [5.720383, 9.612246, 10.522297], [4.031378, 9.33427, 8.213731]]}, "relaxed_by_dft_angstrom": {"symbols": ["Ti", "Ti", "Ti", "Ti", "Ti", "Ti", "Ti", "Ti", "Ti", "Ti", "Ti", "Ti", "Ti", "Ti", "Ti", "Ti", "Ti", "Ti", "Ti", "Ti", "Ti", "Ti", "Ti", "Ti", "Ti", "Ti", "Ti", "Ti", "Ti", "Ti", "Ti", "Ti", "Ti", "Ti", "Ti", "Ti", "Ti", "Ti", "Ti", "Ti", "Ti", "Ti", "Ti", "Ti", "Ti", "Ti", "Ti", "Ti", "I", "Ti", "Ti", "Ti", "Ti", "Ti", "Ti", "Ti", "Ti", "Ti", "Ti", "Ti", "Ti", "Ti", "Ti", "Ti", "Ti", "Ti", "Ti", "Ti", "Ti", "Ti", "Ti", "Ti", "Ti", "Ti", "Ti", "Ti", "Ti", "Ti", "Ti", "Ti", "Ti", "Ti", "Ti", "Ti"], "cell": [[7.33775, 2.541871, 0.0], [1.46755, 7.625613, 0.0], [-0.807153, 4.109358, 27.962689]], "positions": [[0.10221, 4.526839, 22.122745], [5.95727, 6.204876, 24.521593], [1.540001, 7.084864, 22.230413], [0.083028, 6.15641, 24.50161], [2.958727, 9.572947, 22.287255], [1.456258, 8.727907, 24.486255], [2.917245, 4.441606, 22.333005], [2.956139, 11.265169, 24.550243], [4.547911, 7.027184, 22.294402], [2.971504, 6.243773, 24.494264], [6.040924, 9.646779, 22.325138], [4.440164, 8.765633, 24.476868], [7.306627, 12.266476, 22.145682], [5.941787, 11.337934, 24.516256], [0.033977, 4.517828, 26.858697], [8.147158, 9.728163, 1.187991], [1.493744, 7.060148, 26.856373], [0.822676, 2.101353, 1.182399], [2.955962, 9.577283, 26.85574], [2.294224, 4.647655, 1.207569], [4.434523, 12.146576, 26.858137], [3.761354, 7.18447, 1.18569], [4.444606, 7.053486, 26.842294], [3.759303, 2.104555, 1.177434], [5.901817, 9.597596, 26.830691], [5.23267, 4.647649, 1.176886], [7.389685, 12.141145, 26.851756], [6.69266, 7.181241, 1.174041], [2.253496, 8.014055, 3.507767], [8.060328, 9.721003, 5.804652], [2.279668, 2.914846, 3.537111], [0.834876, 2.053577, 5.805953], [3.777949, 5.520259, 3.542347], [2.270104, 4.650849, 5.714638], [5.207065, 8.042136, 3.522944], [3.69365, 7.278075, 5.795217], [5.198946, 2.982065, 3.511135], [5.280316, 9.725906, 5.805295], [6.702108, 5.483123, 3.499195], [5.232549, 4.709347, 5.82298], [8.109551, 8.047958, 3.538168], [6.622174, 7.12388, 5.77737], [1.042377, 5.891921, 19.710874], [6.766382, 8.292291, 17.438439], [3.817272, 4.900497, 19.854534], [2.14666, 4.605632, 17.448332], [0.700447, 8.942673, 19.704423], [6.321875, 11.234539, 17.497329], [3.328971, 7.847061, 19.899351], [1.679075, 7.523795, 17.423227], [6.081613, 6.711917, 19.735819], [4.426885, 6.451348, 17.450944], [2.925707, 10.803413, 19.797839], [-0.169157, 2.894637, 17.443476], [5.755865, 9.631644, 19.728305], [3.99145, 9.381083, 17.484713], [1.112549, 5.967023, 15.123487], [6.770178, 8.293269, 12.838841], [3.826683, 4.902459, 15.142631], [2.162191, 4.650104, 12.812798], [8.013269, 11.421035, 15.143152], [6.356921, 11.18392, 12.845144], [3.409358, 7.806506, 15.163107], [1.749836, 7.562897, 12.837971], [6.114967, 6.713053, 15.137461], [4.469684, 6.464172, 12.838039], [1.527214, 3.066759, 15.132348], [-0.143716, 2.834997, 12.842986], [5.705501, 9.629479, 15.168213], [4.053463, 9.36473, 12.844316], [1.11053, 6.016489, 10.482217], [6.794857, 8.348959, 8.203084], [3.889776, 4.886604, 10.485729], [2.18304, 4.649748, 8.306658], [8.053612, 11.435129, 10.500925], [4.932435, 3.483006, 8.241694], [3.45094, 7.77028, 10.515017], [1.836861, 7.617703, 8.23674], [6.185102, 6.729042, 10.513141], [4.558509, 6.422635, 8.224282], [1.531417, 3.043039, 10.486973], [7.141632, 5.39858, 8.214897], [5.719099, 9.612292, 10.523627], [4.024615, 9.333596, 8.215664]]}}, {"cell": "Σ7(0001) twist boundary with one I", "site": "in place of one Ti, 0.2 Å from site 1, with like sites only 2.60 Å apart, 10 neighbours at 2.62–3.07 Å and the next at 3.96", "energy_from_the_grain_eV": -0.374, "k_mesh": [5, 5, 1], "energy_eV": -215387.2701212179, "stress_GPa": [[0.0498, -0.007, 0.0344], [-0.007, 0.0445, -0.0034], [0.0344, -0.0034, -0.8768]], "total_site_moment_bohr_magnetons": 0.0, "start_made_by": "relaxation in the learned potential PET-MAD", "start_angstrom": {"symbols": ["Ti", "Ti", "Ti", "Ti", "Ti", "Ti", "Ti", "Ti", "Ti", "Ti", "Ti", "Ti", "Ti", "Ti", "Ti", "Ti", "Ti", "Ti", "Ti", "Ti", "Ti", "Ti", "Ti", "Ti", "Ti", "Ti", "Ti", "Ti", "Ti", "Ti", "Ti", "Ti", "Ti", "Ti", "Ti", "Ti", "Ti", "Ti", "Ti", "Ti", "Ti", "Ti", "Ti", "Ti", "Ti", "Ti", "Ti", "Ti", "Ti", "Ti", "Ti", "Ti", "Ti", "Ti", "Ti", "Ti", "Ti", "Ti", "Ti", "Ti", "Ti", "Ti", "Ti", "Ti", "Ti", "Ti", "Ti", "Ti", "Ti", "Ti", "Ti", "Ti", "Ti", "I", "Ti", "Ti", "Ti", "Ti", "Ti", "Ti", "Ti", "Ti", "Ti", "Ti"], "cell": [[7.33775, 2.541871, 0.0], [1.46755, 7.625613, 0.0], [-0.807153, 4.109358, 27.962689]], "positions": [[0.005426, 4.535935, 22.199569], [5.828416, 6.24617, 24.495738], [1.449844, 7.140605, 22.218525], [-0.028543, 6.21247, 24.460522], [2.837821, 9.545927, 22.193981], [1.374926, 8.77794, 24.498823], [2.782535, 4.535429, 22.212296], [2.880846, 11.276258, 24.494895], [4.376812, 6.987452, 22.212202], [2.866117, 6.225114, 24.483851], [5.804187, 9.614273, 22.291735], [4.304767, 8.741745, 24.458771], [7.233663, 12.214023, 22.197183], [5.801911, 11.353939, 24.460326], [-0.048622, 4.533951, 26.805623], [8.085821, 9.736083, 1.142391], [1.406717, 7.081811, 26.821874], [0.752144, 2.117515, 1.127397], [2.868113, 9.601823, 26.818726], [2.222295, 4.660923, 1.180933], [4.3425, 12.155346, 26.813673], [3.692327, 7.193727, 1.136478], [4.3476, 7.067154, 26.805819], [3.678126, 2.118472, 1.126756], [5.806133, 9.613338, 26.781082], [5.159371, 4.665907, 1.127593], [7.28326, 12.159771, 26.819817], [6.629478, 7.202687, 1.1239], [2.213601, 8.039103, 3.433469], [8.033157, 9.758381, 5.734359], [2.23287, 2.950051, 3.514519], [0.77987, 2.047425, 5.723643], [3.698485, 5.515895, 3.513549], [2.234135, 4.653716, 5.836197], [5.16334, 8.044949, 3.449463], [3.665759, 7.29416, 5.71605], [5.16095, 2.975245, 3.431931], [5.262526, 9.713786, 5.706705], [6.637538, 5.495265, 3.429716], [5.209165, 4.699015, 5.729678], [8.082307, 8.042045, 3.519255], [6.555034, 7.116572, 5.713331], [1.204421, 5.907409, 19.804695], [6.875797, 8.241062, 17.542118], [3.982564, 4.928389, 19.802778], [2.268679, 4.644557, 17.500342], [0.861571, 8.858409, 19.78796], [6.451828, 11.219984, 17.539733], [3.438204, 7.826815, 19.799236], [1.799799, 7.526404, 17.505204], [6.16671, 6.642357, 19.786193], [4.530785, 6.487656, 17.50504], [3.070171, 10.779921, 19.781029], [-0.064361, 2.826877, 17.51737], [5.812159, 9.605814, 19.70756], [4.087964, 9.368585, 17.539376], [1.202049, 5.974073, 15.184502], [6.837747, 8.269868, 12.916035], [3.91529, 4.881726, 15.18514], [2.230959, 4.646922, 12.84925], [8.108192, 11.424962, 15.178916], [6.446107, 11.156707, 12.889523], [3.48623, 7.800066, 15.199094], [1.817925, 7.584811, 12.877651], [6.216001, 6.701908, 15.198614], [4.529159, 6.465356, 12.901062], [1.600406, 3.085388, 15.182219], [-0.101811, 2.819236, 12.886681], [5.805586, 9.60813, 15.222602], [4.13385, 9.369427, 12.915591], [1.122385, 6.058151, 10.62241], [6.803715, 8.344946, 8.18561], [4.006009, 4.897948, 10.618503], [2.226134, 4.64854, 8.529685], [8.099296, 11.426587, 10.485022], [5.003904, 3.447686, 8.180109], [3.518665, 7.815748, 10.573378], [1.880459, 7.623195, 8.19235], [6.18365, 6.714129, 10.571721], [4.62788, 6.450353, 8.174633], [1.566033, 2.975157, 10.620558], [7.157708, 5.373193, 8.181899], [5.801635, 9.572219, 10.575237], [4.078694, 9.282533, 8.175977]]}, "relaxed_by_dft_angstrom": {"symbols": ["Ti", "Ti", "Ti", "Ti", "Ti", "Ti", "Ti", "Ti", "Ti", "Ti", "Ti", "Ti", "Ti", "Ti", "Ti", "Ti", "Ti", "Ti", "Ti", "Ti", "Ti", "Ti", "Ti", "Ti", "Ti", "Ti", "Ti", "Ti", "Ti", "Ti", "Ti", "Ti", "Ti", "Ti", "Ti", "Ti", "Ti", "Ti", "Ti", "Ti", "Ti", "Ti", "Ti", "Ti", "Ti", "Ti", "Ti", "Ti", "Ti", "Ti", "Ti", "Ti", "Ti", "Ti", "Ti", "Ti", "Ti", "Ti", "Ti", "Ti", "Ti", "Ti", "Ti", "Ti", "Ti", "Ti", "Ti", "Ti", "Ti", "Ti", "Ti", "Ti", "Ti", "I", "Ti", "Ti", "Ti", "Ti", "Ti", "Ti", "Ti", "Ti", "Ti", "Ti"], "cell": [[7.33775, 2.541871, 0.0], [1.46755, 7.625613, 0.0], [-0.807153, 4.109358, 27.962689]], "positions": [[0.009164, 4.534414, 22.196458], [5.833164, 6.243764, 24.498424], [1.456532, 7.141373, 22.217368], [-0.025107, 6.208373, 24.464504], [2.845127, 9.546751, 22.199154], [1.378835, 8.772999, 24.501894], [2.786229, 4.536294, 22.215313], [2.883401, 11.27539, 24.498262], [4.378261, 6.989595, 22.215833], [2.87202, 6.223157, 24.482916], [5.80837, 9.611399, 22.291952], [4.312179, 8.738865, 24.464378], [7.237316, 12.211678, 22.197899], [5.805934, 11.347717, 24.463952], [-0.046004, 4.532336, 26.812288], [8.087786, 9.726806, 1.150703], [1.407751, 7.080443, 26.826144], [0.754458, 2.119844, 1.136886], [2.869455, 9.60113, 26.824257], [2.22229, 4.656895, 1.197983], [4.343823, 12.153146, 26.818189], [3.694911, 7.181047, 1.149591], [4.348857, 7.064278, 26.814129], [3.667367, 2.115093, 1.139629], [5.80791, 9.613452, 26.787842], [5.153256, 4.664559, 1.136445], [7.284817, 12.15867, 26.823724], [6.634631, 7.207799, 1.135235], [2.211185, 8.046058, 3.424732], [8.017994, 9.757476, 5.744696], [2.230356, 2.980251, 3.52823], [0.783477, 2.036095, 5.735798], [3.667876, 5.498158, 3.530412], [2.221835, 4.65482, 5.931445], [5.161756, 8.042619, 3.469457], [3.643594, 7.295015, 5.743046], [5.165311, 2.972465, 3.422739], [5.266898, 9.731595, 5.733425], [6.629481, 5.493581, 3.422884], [5.212189, 4.712412, 5.738969], [8.105797, 8.025291, 3.531787], [6.562503, 7.107101, 5.742702], [1.196826, 5.908127, 19.801555], [6.875352, 8.243352, 17.53378], [3.975906, 4.926436, 19.802106], [2.267551, 4.642475, 17.495907], [0.85566, 8.860987, 19.782082], [6.453224, 11.221507, 17.533523], [3.435509, 7.827545, 19.802309], [1.797277, 7.526741, 17.499916], [6.160528, 6.644931, 19.782793], [4.528957, 6.484217, 17.500439], [3.058634, 10.784104, 19.783604], [-0.06243, 2.826964, 17.513672], [5.805154, 9.608551, 19.706276], [4.08541, 9.372256, 17.534651], [1.207778, 5.982927, 15.180329], [6.827569, 8.268008, 12.911647], [3.920853, 4.869585, 15.180471], [2.23211, 4.647094, 12.846264], [8.108559, 11.422835, 15.173504], [6.46447, 11.139036, 12.847535], [3.485007, 7.79808, 15.201873], [1.834247, 7.605955, 12.837354], [6.219239, 6.698194, 15.201189], [4.538562, 6.480595, 12.899389], [1.588869, 3.083334, 15.177667], [-0.122809, 2.817999, 12.843444], [5.804788, 9.610945, 15.225675], [4.149528, 9.363202, 12.910459], [1.097089, 6.060782, 10.651355], [6.827738, 8.3798, 8.164309], [4.022595, 4.926877, 10.64976], [2.230582, 4.640924, 8.554504], [8.100515, 11.429743, 10.459063], [5.008627, 3.419611, 8.098808], [3.537089, 7.808335, 10.579567], [1.902036, 7.651756, 8.113611], [6.189134, 6.734487, 10.578647], [4.638832, 6.419826, 8.159367], [1.578548, 2.951791, 10.649139], [7.118994, 5.387159, 8.095805], [5.790353, 9.566847, 10.57973], [4.035431, 9.290479, 8.1502]]}}, {"cell": "Σ7(0001) twist boundary with one I", "site": "in place of one Ti, 0.0 Å from site 7, with like sites only 2.84 Å apart, 12 neighbours at 2.92–3.00 Å and the next at 4.17", "energy_from_the_grain_eV": -0.114, "k_mesh": [5, 5, 1], "energy_eV": -215387.02226975627, "stress_GPa": [[0.2379, 0.0225, 0.0478], [0.0225, 0.182, -0.0084], [0.0478, -0.0084, -0.4982]], "total_site_moment_bohr_magnetons": 0.0, "start_made_by": "relaxation in the learned potential PET-MAD", "start_angstrom": {"symbols": ["Ti", "Ti", "Ti", "Ti", "Ti", "Ti", "Ti", "Ti", "Ti", "Ti", "Ti", "Ti", "Ti", "Ti", "Ti", "Ti", "I", "Ti", "Ti", "Ti", "Ti", "Ti", "Ti", "Ti", "Ti", "Ti", "Ti", "Ti", "Ti", "Ti", "Ti", "Ti", "Ti", "Ti", "Ti", "Ti", "Ti", "Ti", "Ti", "Ti", "Ti", "Ti", "Ti", "Ti", "Ti", "Ti", "Ti", "Ti", "Ti", "Ti", "Ti", "Ti", "Ti", "Ti", "Ti", "Ti", "Ti", "Ti", "Ti", "Ti", "Ti", "Ti", "Ti", "Ti", "Ti", "Ti", "Ti", "Ti", "Ti", "Ti", "Ti", "Ti", "Ti", "Ti", "Ti", "Ti", "Ti", "Ti", "Ti", "Ti", "Ti", "Ti", "Ti", "Ti"], "cell": [[7.33775, 2.541871, 0.0], [1.46755, 7.625613, 0.0], [-0.807153, 4.109358, 27.962689]], "positions": [[-0.009216, 4.555053, 22.19489], [5.827454, 6.255532, 24.507511], [1.431101, 7.138907, 22.259985], [-0.052461, 6.204193, 24.440656], [2.830153, 9.549099, 22.17072], [1.363426, 8.816977, 24.475169], [2.771743, 4.557816, 22.178368], [2.882621, 11.252178, 24.469029], [4.367577, 6.991487, 22.202748], [2.895226, 6.238687, 24.454708], [5.808219, 9.635199, 22.263449], [4.336964, 8.770878, 24.427845], [7.244195, 12.229587, 22.181399], [5.776654, 11.388872, 24.429738], [-0.059911, 4.459444, 26.837068], [8.066867, 9.746174, 1.187553], [1.3931, 7.092901, 26.843881], [0.722621, 2.09986, 1.208318], [2.908145, 9.638122, 26.842611], [2.201324, 4.690915, 1.242496], [4.330394, 12.111764, 26.840757], [3.670835, 7.168188, 1.222019], [4.411013, 7.126135, 26.831596], [3.696489, 2.123882, 1.205816], [5.748871, 9.659816, 26.806943], [5.186989, 4.689456, 1.210749], [7.194566, 12.217251, 26.843827], [6.577082, 7.222159, 1.21009], [2.178806, 8.031409, 3.513064], [8.018834, 9.730996, 5.822869], [2.212269, 2.925078, 3.516546], [0.796211, 2.049043, 5.821637], [3.706624, 5.517871, 3.559094], [2.212128, 4.645467, 5.725989], [5.137966, 8.056265, 3.534653], [3.644493, 7.265586, 5.810379], [5.137027, 2.983188, 3.515673], [5.236303, 9.731717, 5.806845], [6.648073, 5.501686, 3.524448], [5.186379, 4.712936, 5.831195], [8.050859, 8.066029, 3.551665], [6.564796, 7.124314, 5.815849], [1.230721, 5.900081, 19.796196], [6.894511, 8.222214, 17.512021], [4.001452, 4.902726, 19.760302], [2.28273, 4.634526, 17.467371], [0.875839, 8.840318, 19.764386], [6.467186, 11.201488, 17.50169], [3.459087, 7.810397, 19.760951], [1.815072, 7.511128, 17.477686], [6.185426, 6.614612, 19.76871], [4.55052, 6.476925, 17.47195], [3.087263, 10.762453, 19.735367], [-0.053502, 2.809877, 17.483139], [5.830339, 9.582923, 19.67111], [4.104369, 9.35341, 17.501813], [1.205952, 5.957781, 15.1426], [6.850407, 8.282277, 12.862284], [3.926885, 4.881994, 15.138454], [2.239676, 4.641857, 12.824601], [8.122272, 11.413545, 15.141916], [6.431638, 11.169534, 12.863287], [3.499218, 7.788656, 15.15077], [1.825523, 7.545633, 12.851411], [6.230733, 6.693134, 15.152795], [4.554647, 6.450734, 12.84906], [1.624859, 3.071683, 15.135413], [-0.064798, 2.823989, 12.858013], [5.81701, 9.594637, 15.174843], [4.128946, 9.357307, 12.860563], [1.167082, 6.009093, 10.495297], [6.840274, 8.347662, 8.231526], [3.951437, 4.886807, 10.494454], [2.232636, 4.645282, 8.319025], [8.103235, 11.423016, 10.51874], [4.974783, 3.468838, 8.24602], [3.507167, 7.765256, 10.5317], [1.874493, 7.608006, 8.248221], [6.239154, 6.727134, 10.533786], [4.603702, 6.4312, 8.224943], [1.587595, 3.033413, 10.493509], [7.178059, 5.398308, 8.243117], [5.769883, 9.607897, 10.532403], [4.056595, 9.32472, 8.223685]]}, "relaxed_by_dft_angstrom": {"symbols": ["Ti", "Ti", "Ti", "Ti", "Ti", "Ti", "Ti", "Ti", "Ti", "Ti", "Ti", "Ti", "Ti", "Ti", "Ti", "Ti", "I", "Ti", "Ti", "Ti", "Ti", "Ti", "Ti", "Ti", "Ti", "Ti", "Ti", "Ti", "Ti", "Ti", "Ti", "Ti", "Ti", "Ti", "Ti", "Ti", "Ti", "Ti", "Ti", "Ti", "Ti", "Ti", "Ti", "Ti", "Ti", "Ti", "Ti", "Ti", "Ti", "Ti", "Ti", "Ti", "Ti", "Ti", "Ti", "Ti", "Ti", "Ti", "Ti", "Ti", "Ti", "Ti", "Ti", "Ti", "Ti", "Ti", "Ti", "Ti", "Ti", "Ti", "Ti", "Ti", "Ti", "Ti", "Ti", "Ti", "Ti", "Ti", "Ti", "Ti", "Ti", "Ti", "Ti", "Ti"], "cell": [[7.33775, 2.541871, 0.0], [1.46755, 7.625613, 0.0], [-0.807153, 4.109358, 27.962689]], "positions": [[-0.003734, 4.537533, 22.185548], [5.821635, 6.246742, 24.50291], [1.447549, 7.167048, 22.19901], [-0.050838, 6.190755, 24.418212], [2.833106, 9.552145, 22.174267], [1.359296, 8.805068, 24.463911], [2.759884, 4.552477, 22.193941], [2.869862, 11.234458, 24.463415], [4.382466, 6.998762, 22.199093], [2.893806, 6.238038, 24.438484], [5.802951, 9.637391, 22.257439], [4.358304, 8.769808, 24.423689], [7.229365, 12.215783, 22.187255], [5.751922, 11.380924, 24.436166], [-0.049204, 4.465523, 26.843988], [8.0697, 9.737696, 1.217256], [1.396187, 7.077848, 26.814546], [0.721806, 2.109453, 1.21795], [2.912241, 9.6187, 26.838987], [2.216892, 4.681599, 1.24872], [4.320502, 12.125558, 26.840255], [3.6711, 7.159673, 1.226007], [4.398421, 7.118407, 26.841402], [3.694472, 2.110256, 1.214057], [5.777688, 9.654217, 26.801954], [5.200456, 4.693738, 1.214172], [7.209781, 12.191332, 26.857733], [6.566776, 7.218345, 1.217352], [2.178174, 8.042562, 3.515093], [8.014072, 9.738926, 5.830707], [2.219729, 2.928079, 3.537631], [0.789093, 2.056311, 5.827627], [3.696398, 5.517719, 3.554141], [2.209037, 4.658242, 5.745722], [5.147084, 8.065981, 3.537183], [3.644076, 7.283455, 5.806359], [5.131297, 2.981592, 3.513189], [5.229493, 9.737057, 5.803464], [6.649886, 5.501588, 3.519693], [5.172532, 4.725204, 5.825165], [8.065788, 8.059707, 3.552947], [6.563356, 7.130649, 5.810166], [1.216475, 5.898707, 19.783411], [6.89258, 8.230229, 17.50385], [3.988511, 4.916902, 19.776447], [2.286624, 4.637182, 17.46826], [0.859371, 8.852408, 19.766148], [6.466274, 11.209482, 17.500842], [3.442688, 7.812063, 19.774919], [1.812509, 7.51891, 17.475983], [6.177064, 6.637313, 19.757581], [4.550801, 6.47839, 17.47618], [3.072704, 10.766108, 19.742288], [-0.053071, 2.817268, 17.486058], [5.821583, 9.596878, 19.67301], [4.104911, 9.35523, 17.503239], [1.208861, 5.958211, 15.142046], [6.853791, 8.281072, 12.861153], [3.929265, 4.881248, 15.140287], [2.244005, 4.639895, 12.824112], [8.123756, 11.41165, 15.144779], [6.434627, 11.166794, 12.86238], [3.501212, 7.786827, 15.155124], [1.83142, 7.545574, 12.850394], [6.231484, 6.693073, 15.152814], [4.558168, 6.449367, 12.849081], [1.625479, 3.071686, 15.138376], [-0.062852, 2.825376, 12.858546], [5.818697, 9.594916, 15.174871], [4.132814, 9.355131, 12.861187], [1.170974, 6.00638, 10.500146], [6.846234, 8.344535, 8.229884], [3.955524, 4.882697, 10.497286], [2.235128, 4.637796, 8.326153], [8.103529, 11.421581, 10.514028], [4.983361, 3.467617, 8.236808], [3.510576, 7.762464, 10.532821], [1.875678, 7.606494, 8.247403], [6.240253, 6.725184, 10.531792], [4.599311, 6.427261, 8.220937], [1.587256, 3.028791, 10.498327], [7.179499, 5.396289, 8.247089], [5.771592, 9.608747, 10.529065], [4.061812, 9.324514, 8.223067]]}}], "run_times": ["r²SCAN lattice constants in the DFT code (2 atoms): 86 s on 16 vCPUs (Intel Xeon).", "r²SCAN equation of state in the DFT code (2 atoms): 23 s on 16 vCPUs (Intel Xeon).", "vibrations with the learned potential PET-MAD (96 atoms): 45 s on 16 vCPUs (AMD EPYC).", "search for sites, and vibrations, with the learned potential PET-MAD, 4 runs (84 to 112 atoms): 84 to 492 s each on 16 vCPUs (AMD EPYC).", "r²SCAN relaxation, 15 runs (84 to 113 atoms): 31 to 2,702 s each on 16 vCPUs (AMD EPYC, Intel Xeon).", "search for the boundary's structure with the learned potential PET-MAD, 3 runs (84 to 112 atoms): 113 to 236 s each on 16 vCPUs (AMD EPYC, Intel Xeon)."]}